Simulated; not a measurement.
{"material": "P in Ag at 550 K", "family": "solutes at the grain boundaries of a chip's metals", "design": {"metal": "Ag", "solute": "P", "kelvin": 550}, "subject": "A solute's segregation to high-angle grain boundaries of a metal", "method": "The DFT code: r²SCAN with PAW at 420 eV and Gaussian smearing of 0.2 eV, extrapolated to none, with spin where the host is Ni, and a starting spin on solutes that may keep one. One solute lies in a cube of 108 atoms, or at one of three high-angle boundaries in a periodic bicrystal of 88 to 100. The learned potential PET-OMat (or PET-MAD, for O and F in Ni) picks up to four sites at each, and DFT relaxes them. The boundaries' widths, the harmonic vibrations and the thermal expansion come from such a potential. White and Coghlan's isotherm combines the sites. Each energy is corrected, from DFT's stress, for the strain that the cell would release if the grain could swell or the boundary widen. The boundary's stiffness is the potential's.", "check_against_measurements": {"summary": "Fourteen pairs, eleven in Cu or Ni and one each in Al, Pt and Nb, were compared with tracer diffusion, Auger spectra, microanalysis and boundary energies (among them Divinski and co-workers' on Ag, Bi, Ge and Ni in Cu), whose methods can differ by 0.3 eV, and by 0.9 for Fe in Cu. The change between two solutes, which was tested only in Cu and Ni, was 0.28 eV off, against 0.46 for predicting no change (in Cu alone, 0.27 against 0.34), with 17 of 18 large changes in the right direction, and our values were on average 0.2 eV too strong, and up to 0.5, or 0.7 for Co in Nb, a metal that isn't offered because one of our boundaries in it is unsound. The measured values were about 0.6 of ours, so the error grows with the strength, and none stronger than −1.1 eV was checked outside Fe. In Fe, which isn't offered, ten pairs did worse than predicting no change (0.55 against 0.35). Six more pairs, whose measurements are probably only bounds, came out 0.2 to 0.7 eV stronger than those, and nothing checks a solute in Ag, the deepest site or the added volume. The clean boundaries' energies, which the reports print, failed a check against hot metals (0.92 J/m² in Cu, against 0.63).", "properties": {"free energy of segregation to the boundaries": {"bar": "missed, with an error in a change of 0.28 eV on the fourteen pairs that we picked after seeing the measurements and before calculating, which is just at the bar and beats the 0.46 of predicting no change, and of 0.47 eV, with 12 of 18 large changes in the right direction, under the rules as first written, where predicting no change gives 0.39", "least_change_taken_as_resolved": "0.55 eV"}}, "failed": {"a clean boundary's energy": "an error in a change of 0.60 in the logarithm, against a bar of 0.30 and 0.50 for predicting no change"}}, "limits": "Three ordered boundaries stand for a polycrystal's. The sites fill independently, so solutes neither attract nor repel one another, beyond their own images 7 to 10 Å away. Whether the solute would dissolve or precipitate isn't tested. A site is set aside if the boundary rebuilds around it and stays so without the solute. In the small cell one grain can slide about 1 Å towards a solute. Such sites are kept, and their number is rough. A solute with no preference comes out near −0.05 eV, since the sites that are counted can make several monolayers. A solute with spin starts from one state in each cell, and no lower one is sought. In test cells of non-magnetic metals, of which only Cu's had a grain boundary, other starts lowered none by more than 0.13 eV, except Co in Au (0.7 eV).", "values": [{"property": "volume that one dissolved atom adds", "value": -1.356, "unit": "Å³"}, {"property": "free energy of segregation to the boundaries", "value": -0.432, "unit": "eV"}, {"property": "segregation energy at the deepest site that was calculated", "value": -0.754, "unit": "eV"}], "free_energy_of_segregation_eV_by_kelvin": {"400": -0.495, "500": -0.453, "600": -0.413, "700": -0.377, "800": -0.344, "900": -0.314}, "report": "Ag is fcc here, with a = 4.105 Å and a bulk modulus of 102 GPa.\nIn the grain, P (in place of one Ag, 12 neighbours at 2.89 Å and the next at 4.12) changes the volume by -1.36 Å³, or -8% of one Ag atom's. The learned potential PET-OMat relaxed that cell, and r²SCAN's forces on it were too small to ask for a further step.\nThe energy to move one P from the grain to each site, without vibrations, so that a negative one attracts it. The learned potential PET-OMat picked and first relaxed these sites, and r²SCAN in the DFT code relaxed them further wherever its forces asked for that. A site's number names a place in that clean boundary, and is the same for every solute in this metal. Its count can take in other sites that are nearly alike.\n  Σ5(210) tilt, clean 0.58 J/m² at 0 K:\n    -0.75 eV, counted as 10.6 sites/nm² (in place of one Ag, 0.2 Å from site 1, with like sites only 2.62 Å apart, 7 neighbours at 2.48–2.70 Å and the next at 3.12)\n    -0.68 eV, counted as 5.3 sites/nm² (interstitial, 7 neighbours at 2.50–2.63 Å and the next at 3.08)\n    -0.34 eV, counted as 10.6 sites/nm² (interstitial, 8 neighbours at 2.45–2.84 Å and the next at 3.18)\n  Σ9(221) tilt, clean 0.45 J/m² at 0 K:\n    -0.37 eV, counted as 7.9 sites/nm² (interstitial, with like sites only 2.89 Å apart, 8 neighbours at 2.43–2.64 Å and the next at 3.62)\n    -0.34 eV, counted as 7.9 sites/nm² (in place of one Ag, 0.1 Å from site 1, with like sites only 2.90 Å apart, 10 neighbours at 2.58–2.94 Å and the next at 4.00)\n    -0.24 eV, counted as 4.0 sites/nm² (in place of one Ag, 0.2 Å from site 2, with like sites only 2.90 Å apart, 10 neighbours at 2.60–2.98 Å and the next at 3.92)\n  Σ5(100) twist, clean 0.47 J/m² at 0 K:\n    -0.58 eV, counted as 9.5 sites/nm² (interstitial, 10 neighbours at 2.49–3.24 Å and the next at 4.25)\n    -0.42 eV, counted as 19.0 sites/nm² (in place of one Ag, 0.4 Å from site 1, with like sites only 2.71 Å apart, 9 neighbours at 2.58–2.84 Å and the next at 3.63)\n    -0.28 eV, counted as 4.7 sites/nm² (in place of one Ag, with the grains slid, 8 neighbours at 2.48–2.88 Å and the next at 3.64)\nTo the three boundaries together, at 550 K and a quarter of a monolayer, the free energy of segregation is -0.43 eV. It would be -0.66 without the vibrations and thermal expansion, which are the learned potential's, on the structures that it relaxed.", "cells": [{"cell": "clean grain", "dft_version": "0.2.0", "k_mesh": [6, 6, 6], "energy_eV": -821225.5032094361, "stress_GPa": [[0.0319, -0.0, 0.0], [-0.0, 0.0319, -0.0], [0.0, -0.0, 0.0319]], "total_site_moment_bohr_magnetons": 0.0, "start_made_by": "the ideal lattice", "start_angstrom": {"symbols": ["Ag", "Ag", "Ag", "Ag", "Ag", "Ag", "Ag", "Ag", "Ag", "Ag", "Ag", "Ag", "Ag", "Ag", "Ag", "Ag", "Ag", "Ag", "Ag", "Ag", "Ag", "Ag", "Ag", "Ag", "Ag", "Ag", "Ag", "Ag", "Ag", "Ag", "Ag", "Ag", "Ag", "Ag", "Ag", "Ag", "Ag", "Ag", "Ag", "Ag", "Ag", "Ag", "Ag", "Ag", "Ag", "Ag", "Ag", "Ag", "Ag", "Ag", "Ag", "Ag", "Ag", "Ag", "Ag", "Ag", "Ag", "Ag", "Ag", "Ag", "Ag", "Ag", "Ag", "Ag", "Ag", "Ag", "Ag", "Ag", "Ag", "Ag", "Ag", "Ag", "Ag", "Ag", "Ag", "Ag", "Ag", "Ag", "Ag", "Ag", "Ag", "Ag", "Ag", "Ag", "Ag", "Ag", "Ag", "Ag", "Ag", "Ag", "Ag", "Ag", "Ag", "Ag", "Ag", "Ag", "Ag", "Ag", "Ag", "Ag", "Ag", "Ag", "Ag", "Ag", "Ag", "Ag", "Ag", "Ag"], "cell": [[12.3144, 0.0, 0.0], [0.0, 12.3144, 0.0], [0.0, 0.0, 12.3144]], "positions": [[0.0, 0.0, 0.0], [0.0, 2.0524, 2.0524], [2.0524, 0.0, 2.0524], [2.0524, 2.0524, 0.0], [0.0, 0.0, 4.1048], [0.0, 2.0524, 6.1572], [2.0524, 0.0, 6.1572], [2.0524, 2.0524, 4.1048], [0.0, 0.0, 8.2096], [0.0, 2.0524, 10.262], [2.0524, 0.0, 10.262], [2.0524, 2.0524, 8.2096], [0.0, 4.1048, 0.0], [0.0, 6.1572, 2.0524], [2.0524, 4.1048, 2.0524], [2.0524, 6.1572, 0.0], [0.0, 4.1048, 4.1048], [0.0, 6.1572, 6.1572], [2.0524, 4.1048, 6.1572], [2.0524, 6.1572, 4.1048], [0.0, 4.1048, 8.2096], [0.0, 6.1572, 10.262], [2.0524, 4.1048, 10.262], [2.0524, 6.1572, 8.2096], [0.0, 8.2096, 0.0], [0.0, 10.262, 2.0524], [2.0524, 8.2096, 2.0524], [2.0524, 10.262, 0.0], [0.0, 8.2096, 4.1048], [0.0, 10.262, 6.1572], [2.0524, 8.2096, 6.1572], [2.0524, 10.262, 4.1048], [0.0, 8.2096, 8.2096], [0.0, 10.262, 10.262], [2.0524, 8.2096, 10.262], [2.0524, 10.262, 8.2096], [4.1048, 0.0, 0.0], [4.1048, 2.0524, 2.0524], [6.1572, 0.0, 2.0524], [6.1572, 2.0524, 0.0], [4.1048, 0.0, 4.1048], [4.1048, 2.0524, 6.1572], [6.1572, 0.0, 6.1572], [6.1572, 2.0524, 4.1048], [4.1048, 0.0, 8.2096], [4.1048, 2.0524, 10.262], [6.1572, 0.0, 10.262], [6.1572, 2.0524, 8.2096], [4.1048, 4.1048, 0.0], [4.1048, 6.1572, 2.0524], [6.1572, 4.1048, 2.0524], [6.1572, 6.1572, 0.0], [4.1048, 4.1048, 4.1048], [4.1048, 6.1572, 6.1572], [6.1572, 4.1048, 6.1572], [6.1572, 6.1572, 4.1048], [4.1048, 4.1048, 8.2096], [4.1048, 6.1572, 10.262], [6.1572, 4.1048, 10.262], [6.1572, 6.1572, 8.2096], [4.1048, 8.2096, 0.0], [4.1048, 10.262, 2.0524], [6.1572, 8.2096, 2.0524], [6.1572, 10.262, 0.0], [4.1048, 8.2096, 4.1048], [4.1048, 10.262, 6.1572], [6.1572, 8.2096, 6.1572], [6.1572, 10.262, 4.1048], [4.1048, 8.2096, 8.2096], [4.1048, 10.262, 10.262], [6.1572, 8.2096, 10.262], [6.1572, 10.262, 8.2096], [8.2096, 0.0, 0.0], [8.2096, 2.0524, 2.0524], [10.262, 0.0, 2.0524], [10.262, 2.0524, 0.0], [8.2096, 0.0, 4.1048], [8.2096, 2.0524, 6.1572], [10.262, 0.0, 6.1572], [10.262, 2.0524, 4.1048], [8.2096, 0.0, 8.2096], [8.2096, 2.0524, 10.262], [10.262, 0.0, 10.262], [10.262, 2.0524, 8.2096], [8.2096, 4.1048, 0.0], [8.2096, 6.1572, 2.0524], [10.262, 4.1048, 2.0524], [10.262, 6.1572, 0.0], [8.2096, 4.1048, 4.1048], [8.2096, 6.1572, 6.1572], [10.262, 4.1048, 6.1572], [10.262, 6.1572, 4.1048], [8.2096, 4.1048, 8.2096], [8.2096, 6.1572, 10.262], [10.262, 4.1048, 10.262], [10.262, 6.1572, 8.2096], [8.2096, 8.2096, 0.0], [8.2096, 10.262, 2.0524], [10.262, 8.2096, 2.0524], [10.262, 10.262, 0.0], [8.2096, 8.2096, 4.1048], [8.2096, 10.262, 6.1572], [10.262, 8.2096, 6.1572], [10.262, 10.262, 4.1048], [8.2096, 8.2096, 8.2096], [8.2096, 10.262, 10.262], [10.262, 8.2096, 10.262], [10.262, 10.262, 8.2096]]}, "relaxed_by_dft_angstrom": {"symbols": ["Ag", "Ag", "Ag", "Ag", "Ag", "Ag", "Ag", "Ag", "Ag", "Ag", "Ag", "Ag", "Ag", "Ag", "Ag", "Ag", "Ag", "Ag", "Ag", "Ag", "Ag", "Ag", "Ag", "Ag", "Ag", "Ag", "Ag", "Ag", "Ag", "Ag", "Ag", "Ag", "Ag", "Ag", "Ag", "Ag", "Ag", "Ag", "Ag", "Ag", "Ag", "Ag", "Ag", "Ag", "Ag", "Ag", "Ag", "Ag", "Ag", "Ag", "Ag", "Ag", "Ag", "Ag", "Ag", "Ag", "Ag", "Ag", "Ag", "Ag", "Ag", "Ag", "Ag", "Ag", "Ag", "Ag", "Ag", "Ag", "Ag", "Ag", "Ag", "Ag", "Ag", "Ag", "Ag", "Ag", "Ag", "Ag", "Ag", "Ag", "Ag", "Ag", "Ag", "Ag", "Ag", "Ag", "Ag", "Ag", "Ag", "Ag", "Ag", "Ag", "Ag", "Ag", "Ag", "Ag", "Ag", "Ag", "Ag", "Ag", "Ag", "Ag", "Ag", "Ag", "Ag", "Ag", "Ag", "Ag"], "cell": [[12.3144, 0.0, 0.0], [0.0, 12.3144, 0.0], [0.0, 0.0, 12.3144]], "positions": [[0.0, 0.0, 0.0], [0.0, 2.0524, 2.0524], [2.0524, 0.0, 2.0524], [2.0524, 2.0524, 0.0], [0.0, 0.0, 4.1048], [0.0, 2.0524, 6.1572], [2.0524, 0.0, 6.1572], [2.0524, 2.0524, 4.1048], [0.0, 0.0, 8.2096], [0.0, 2.0524, 10.262], [2.0524, 0.0, 10.262], [2.0524, 2.0524, 8.2096], [0.0, 4.1048, 0.0], [0.0, 6.1572, 2.0524], [2.0524, 4.1048, 2.0524], [2.0524, 6.1572, 0.0], [0.0, 4.1048, 4.1048], [0.0, 6.1572, 6.1572], [2.0524, 4.1048, 6.1572], [2.0524, 6.1572, 4.1048], [0.0, 4.1048, 8.2096], [0.0, 6.1572, 10.262], [2.0524, 4.1048, 10.262], [2.0524, 6.1572, 8.2096], [0.0, 8.2096, 0.0], [0.0, 10.262, 2.0524], [2.0524, 8.2096, 2.0524], [2.0524, 10.262, 0.0], [0.0, 8.2096, 4.1048], [0.0, 10.262, 6.1572], [2.0524, 8.2096, 6.1572], [2.0524, 10.262, 4.1048], [0.0, 8.2096, 8.2096], [0.0, 10.262, 10.262], [2.0524, 8.2096, 10.262], [2.0524, 10.262, 8.2096], [4.1048, 0.0, 0.0], [4.1048, 2.0524, 2.0524], [6.1572, 0.0, 2.0524], [6.1572, 2.0524, 0.0], [4.1048, 0.0, 4.1048], [4.1048, 2.0524, 6.1572], [6.1572, 0.0, 6.1572], [6.1572, 2.0524, 4.1048], [4.1048, 0.0, 8.2096], [4.1048, 2.0524, 10.262], [6.1572, 0.0, 10.262], [6.1572, 2.0524, 8.2096], [4.1048, 4.1048, 0.0], [4.1048, 6.1572, 2.0524], [6.1572, 4.1048, 2.0524], [6.1572, 6.1572, 0.0], [4.1048, 4.1048, 4.1048], [4.1048, 6.1572, 6.1572], [6.1572, 4.1048, 6.1572], [6.1572, 6.1572, 4.1048], [4.1048, 4.1048, 8.2096], [4.1048, 6.1572, 10.262], [6.1572, 4.1048, 10.262], [6.1572, 6.1572, 8.2096], [4.1048, 8.2096, 0.0], [4.1048, 10.262, 2.0524], [6.1572, 8.2096, 2.0524], [6.1572, 10.262, 0.0], [4.1048, 8.2096, 4.1048], [4.1048, 10.262, 6.1572], [6.1572, 8.2096, 6.1572], [6.1572, 10.262, 4.1048], [4.1048, 8.2096, 8.2096], [4.1048, 10.262, 10.262], [6.1572, 8.2096, 10.262], [6.1572, 10.262, 8.2096], [8.2096, 0.0, 0.0], [8.2096, 2.0524, 2.0524], [10.262, 0.0, 2.0524], [10.262, 2.0524, 0.0], [8.2096, 0.0, 4.1048], [8.2096, 2.0524, 6.1572], [10.262, 0.0, 6.1572], [10.262, 2.0524, 4.1048], [8.2096, 0.0, 8.2096], [8.2096, 2.0524, 10.262], [10.262, 0.0, 10.262], [10.262, 2.0524, 8.2096], [8.2096, 4.1048, 0.0], [8.2096, 6.1572, 2.0524], [10.262, 4.1048, 2.0524], [10.262, 6.1572, 0.0], [8.2096, 4.1048, 4.1048], [8.2096, 6.1572, 6.1572], [10.262, 4.1048, 6.1572], [10.262, 6.1572, 4.1048], [8.2096, 4.1048, 8.2096], [8.2096, 6.1572, 10.262], [10.262, 4.1048, 10.262], [10.262, 6.1572, 8.2096], [8.2096, 8.2096, 0.0], [8.2096, 10.262, 2.0524], [10.262, 8.2096, 2.0524], [10.262, 10.262, 0.0], [8.2096, 8.2096, 4.1048], [8.2096, 10.262, 6.1572], [10.262, 8.2096, 6.1572], [10.262, 10.262, 4.1048], [8.2096, 8.2096, 8.2096], [8.2096, 10.262, 10.262], [10.262, 8.2096, 10.262], [10.262, 10.262, 8.2096]]}}, {"cell": "grain with one P", "site": "in place of one Ag, 12 neighbours at 2.89 Å and the next at 4.12", "energy_from_the_grain_eV": 0.0, "k_mesh": [6, 6, 6], "energy_eV": -814380.0024354869, "stress_GPa": [[0.1061, -0.0, -0.0], [-0.0, 0.1061, -0.0], [-0.0, -0.0, 0.1061]], "total_site_moment_bohr_magnetons": 0.0, "start_made_by": "relaxation in the learned potential PET-OMat", "start_angstrom": {"symbols": ["P", "Ag", "Ag", "Ag", "Ag", "Ag", "Ag", "Ag", "Ag", "Ag", "Ag", "Ag", "Ag", "Ag", "Ag", "Ag", "Ag", "Ag", "Ag", "Ag", "Ag", "Ag", "Ag", "Ag", "Ag", "Ag", "Ag", "Ag", "Ag", "Ag", "Ag", "Ag", "Ag", "Ag", "Ag", "Ag", "Ag", "Ag", "Ag", "Ag", "Ag", "Ag", "Ag", "Ag", "Ag", "Ag", "Ag", "Ag", "Ag", "Ag", "Ag", "Ag", "Ag", "Ag", "Ag", "Ag", "Ag", "Ag", "Ag", "Ag", "Ag", "Ag", "Ag", "Ag", "Ag", "Ag", "Ag", "Ag", "Ag", "Ag", "Ag", "Ag", "Ag", "Ag", "Ag", "Ag", "Ag", "Ag", "Ag", "Ag", "Ag", "Ag", "Ag", "Ag", "Ag", "Ag", "Ag", "Ag", "Ag", "Ag", "Ag", "Ag", "Ag", "Ag", "Ag", "Ag", "Ag", "Ag", "Ag", "Ag", "Ag", "Ag", "Ag", "Ag", "Ag", "Ag", "Ag", "Ag"], "cell": [[12.3144, 0.0, 0.0], [0.0, 12.3144, 0.0], [0.0, 0.0, 12.3144]], "positions": [[0.001141, 0.002503, 0.005775], [0.001141, 2.045299, 2.048571], [2.043938, 0.002503, 2.048571], [2.043938, 2.045299, 0.005775], [0.001141, 0.002503, 4.130357], [0.001141, 2.060414, 6.162975], [2.059052, 0.002503, 6.162975], [2.052803, 2.054164, 4.109152], [0.001141, 0.002503, 8.195593], [0.001141, 2.045299, 10.277379], [2.043938, 0.002503, 10.277379], [2.052803, 2.054164, 8.216798], [0.001141, 4.127086, 0.005775], [0.001141, 6.159703, 2.063686], [2.052803, 4.10588, 2.057436], [2.059052, 6.159703, 0.005775], [0.001141, 4.100569, 4.103841], [0.001141, 6.159703, 6.162975], [2.052533, 4.107435, 6.162975], [2.052533, 6.159703, 4.110707], [0.001141, 4.100569, 8.222109], [0.001141, 6.159703, 10.262265], [2.052803, 4.10588, 10.268514], [2.052533, 6.159703, 8.215243], [0.001141, 8.192321, 0.005775], [0.001141, 10.274107, 2.048571], [2.052803, 8.213526, 2.057436], [2.043938, 10.274107, 0.005775], [0.001141, 8.218837, 4.103841], [0.001141, 10.258993, 6.162975], [2.052533, 8.211971, 6.162975], [2.052803, 10.265242, 4.109152], [0.001141, 8.218837, 8.222109], [0.001141, 10.274107, 10.277379], [2.052803, 8.213526, 10.268514], [2.052803, 10.265242, 8.216798], [4.125724, 0.002503, 0.005775], [4.104518, 2.054164, 2.057436], [6.158341, 0.002503, 2.063686], [6.158341, 2.060414, 0.005775], [4.099208, 0.002503, 4.103841], [4.106073, 2.053895, 6.162975], [6.158341, 0.002503, 6.162975], [6.158341, 2.053895, 4.110707], [4.099208, 0.002503, 8.222109], [4.104518, 2.054164, 10.268514], [6.158341, 0.002503, 10.262265], [6.158341, 2.053895, 8.215243], [4.099208, 4.100569, 0.005775], [4.106073, 6.159703, 2.057167], [6.158341, 4.107435, 2.057167], [6.158341, 6.159703, 0.005775], [4.105801, 4.107163, 4.110435], [4.105339, 6.159703, 6.162975], [6.158341, 4.106701, 6.162975], [6.158341, 6.159703, 4.109973], [4.105801, 4.107163, 8.215515], [4.106073, 6.159703, 10.268784], [6.158341, 4.107435, 10.268784], [6.158341, 6.159703, 8.215977], [4.099208, 8.218837, 0.005775], [4.104518, 10.265242, 2.057436], [6.158341, 8.211971, 2.057167], [6.158341, 10.258993, 0.005775], [4.105801, 8.212243, 4.110435], [4.106073, 10.265512, 6.162975], [6.158341, 8.212705, 6.162975], [6.158341, 10.265512, 4.110707], [4.105801, 8.212243, 8.215515], [4.104518, 10.265242, 10.268514], [6.158341, 8.211971, 10.268784], [6.158341, 10.265512, 8.215243], [8.190959, 0.002503, 0.005775], [8.212164, 2.054164, 2.057436], [10.272745, 0.002503, 2.048571], [10.272745, 2.045299, 0.005775], [8.217475, 0.002503, 4.103841], [8.21061, 2.053895, 6.162975], [10.257631, 0.002503, 6.162975], [10.26388, 2.054164, 4.109152], [8.217475, 0.002503, 8.222109], [8.212164, 2.054164, 10.268514], [10.272745, 0.002503, 10.277379], [10.26388, 2.054164, 8.216798], [8.217475, 4.100569, 0.005775], [8.21061, 6.159703, 2.057167], [10.26388, 4.10588, 2.057436], [10.257631, 6.159703, 0.005775], [8.210882, 4.107163, 4.110435], [8.211344, 6.159703, 6.162975], [10.26415, 4.107435, 6.162975], [10.26415, 6.159703, 4.110707], [8.210882, 4.107163, 8.215515], [8.21061, 6.159703, 10.268784], [10.26388, 4.10588, 10.268514], [10.26415, 6.159703, 8.215243], [8.217475, 8.218837, 0.005775], [8.212164, 10.265242, 2.057436], [10.26388, 8.213526, 2.057436], [10.272745, 10.274107, 0.005775], [8.210882, 8.212243, 4.110435], [8.21061, 10.265512, 6.162975], [10.26415, 8.211971, 6.162975], [10.26388, 10.265242, 4.109152], [8.210882, 8.212243, 8.215515], [8.212164, 10.265242, 10.268514], [10.26388, 8.213526, 10.268514], [10.26388, 10.265242, 8.216798]]}, "relaxed_by_dft_angstrom": {"symbols": ["P", "Ag", "Ag", "Ag", "Ag", "Ag", "Ag", "Ag", "Ag", "Ag", "Ag", "Ag", "Ag", "Ag", "Ag", "Ag", "Ag", "Ag", "Ag", "Ag", "Ag", "Ag", "Ag", "Ag", "Ag", "Ag", "Ag", "Ag", "Ag", "Ag", "Ag", "Ag", "Ag", "Ag", "Ag", "Ag", "Ag", "Ag", "Ag", "Ag", "Ag", "Ag", "Ag", "Ag", "Ag", "Ag", "Ag", "Ag", "Ag", "Ag", "Ag", "Ag", "Ag", "Ag", "Ag", "Ag", "Ag", "Ag", "Ag", "Ag", "Ag", "Ag", "Ag", "Ag", "Ag", "Ag", "Ag", "Ag", "Ag", "Ag", "Ag", "Ag", "Ag", "Ag", "Ag", "Ag", "Ag", "Ag", "Ag", "Ag", "Ag", "Ag", "Ag", "Ag", "Ag", "Ag", "Ag", "Ag", "Ag", "Ag", "Ag", "Ag", "Ag", "Ag", "Ag", "Ag", "Ag", "Ag", "Ag", "Ag", "Ag", "Ag", "Ag", "Ag", "Ag", "Ag", "Ag", "Ag"], "cell": [[12.3144, 0.0, 0.0], [0.0, 12.3144, 0.0], [0.0, 0.0, 12.3144]], "positions": [[0.001141, 0.002503, 0.005775], [0.001141, 2.045299, 2.048571], [2.043937, 0.002503, 2.048571], [2.043937, 2.045299, 0.005775], [0.001141, 0.002503, 4.130357], [0.001141, 2.060414, 6.162975], [2.059052, 0.002503, 6.162975], [2.052802, 2.054164, 4.109152], [0.001141, 0.002503, 8.195593], [0.001141, 2.045299, 10.277379], [2.043937, 0.002503, 10.277379], [2.052802, 2.054164, 8.216798], [0.001141, 4.127085, 0.005775], [0.001141, 6.159703, 2.063686], [2.052802, 4.10588, 2.057436], [2.059052, 6.159703, 0.005775], [0.001141, 4.100569, 4.103841], [0.001141, 6.159703, 6.162975], [2.052533, 4.107435, 6.162975], [2.052533, 6.159703, 4.110707], [0.001141, 4.100569, 8.222109], [0.001141, 6.159703, 10.262265], [2.052802, 4.10588, 10.268514], [2.052533, 6.159703, 8.215243], [0.001141, 8.192321, 0.005775], [0.001141, 10.274107, 2.048571], [2.052802, 8.213526, 2.057436], [2.043937, 10.274107, 0.005775], [0.001141, 8.218837, 4.103841], [0.001141, 10.258993, 6.162975], [2.052533, 8.211971, 6.162975], [2.052802, 10.265242, 4.109152], [0.001141, 8.218837, 8.222109], [0.001141, 10.274107, 10.277379], [2.052802, 8.213526, 10.268514], [2.052802, 10.265242, 8.216798], [4.125724, 0.002503, 0.005775], [4.104518, 2.054164, 2.057436], [6.158341, 0.002503, 2.063686], [6.158341, 2.060414, 0.005775], [4.099207, 0.002503, 4.103841], [4.106073, 2.053895, 6.162975], [6.158341, 0.002503, 6.162975], [6.158341, 2.053895, 4.110707], [4.099207, 0.002503, 8.222109], [4.104518, 2.054164, 10.268514], [6.158341, 0.002503, 10.262265], [6.158341, 2.053895, 8.215243], [4.099207, 4.100569, 0.005775], [4.106073, 6.159703, 2.057167], [6.158341, 4.107435, 2.057167], [6.158341, 6.159703, 0.005775], [4.105801, 4.107163, 4.110435], [4.105339, 6.159703, 6.162975], [6.158341, 4.106701, 6.162975], [6.158341, 6.159703, 4.109973], [4.105801, 4.107163, 8.215515], [4.106073, 6.159703, 10.268784], [6.158341, 4.107435, 10.268784], [6.158341, 6.159703, 8.215977], [4.099207, 8.218837, 0.005775], [4.104518, 10.265242, 2.057436], [6.158341, 8.211971, 2.057167], [6.158341, 10.258993, 0.005775], [4.105801, 8.212243, 4.110435], [4.106073, 10.265512, 6.162975], [6.158341, 8.212705, 6.162975], [6.158341, 10.265512, 4.110707], [4.105801, 8.212243, 8.215515], [4.104518, 10.265242, 10.268514], [6.158341, 8.211971, 10.268784], [6.158341, 10.265512, 8.215243], [8.190959, 0.002503, 0.005775], [8.212164, 2.054164, 2.057436], [10.272745, 0.002503, 2.048571], [10.272745, 2.045299, 0.005775], [8.217475, 0.002503, 4.103841], [8.210609, 2.053895, 6.162975], [10.257631, 0.002503, 6.162975], [10.26388, 2.054164, 4.109152], [8.217475, 0.002503, 8.222109], [8.212164, 2.054164, 10.268514], [10.272745, 0.002503, 10.277379], [10.26388, 2.054164, 8.216798], [8.217475, 4.100569, 0.005775], [8.210609, 6.159703, 2.057167], [10.26388, 4.10588, 2.057436], [10.257631, 6.159703, 0.005775], [8.210881, 4.107163, 4.110435], [8.211343, 6.159703, 6.162975], [10.26415, 4.107435, 6.162975], [10.26415, 6.159703, 4.110707], [8.210881, 4.107163, 8.215515], [8.210609, 6.159703, 10.268784], [10.26388, 4.10588, 10.268514], [10.26415, 6.159703, 8.215243], [8.217475, 8.218837, 0.005775], [8.212164, 10.265242, 2.057436], [10.26388, 8.213526, 2.057436], [10.272745, 10.274107, 0.005775], [8.210881, 8.212243, 4.110435], [8.210609, 10.265512, 6.162975], [10.26415, 8.211971, 6.162975], [10.26388, 10.265242, 4.109152], [8.210881, 8.212243, 8.215515], [8.212164, 10.265242, 10.268514], [10.26388, 8.213526, 10.268514], [10.26388, 10.265242, 8.216798]]}}, {"cell": "clean Σ5(210) tilt boundary", "dft_version": "0.2.0", "k_mesh": [4, 4, 2], "energy_eV": -669141.2362920506, "stress_GPa": [[1.3057, 0.0132, -0.051], [0.0132, 1.2014, -0.0034], [-0.051, -0.0034, -0.1308]], "total_site_moment_bohr_magnetons": 0.0, "start_made_by": "relaxation in the learned potential PET-OMat", "start_angstrom": {"symbols": ["Ag", "Ag", "Ag", "Ag", "Ag", "Ag", "Ag", "Ag", "Ag", "Ag", "Ag", "Ag", "Ag", "Ag", "Ag", "Ag", "Ag", "Ag", "Ag", "Ag", "Ag", "Ag", "Ag", "Ag", "Ag", "Ag", "Ag", "Ag", "Ag", "Ag", "Ag", "Ag", "Ag", "Ag", "Ag", "Ag", "Ag", "Ag", "Ag", "Ag", "Ag", "Ag", "Ag", "Ag", "Ag", "Ag", "Ag", "Ag", "Ag", "Ag", "Ag", "Ag", "Ag", "Ag", "Ag", "Ag", "Ag", "Ag", "Ag", "Ag", "Ag", "Ag", "Ag", "Ag", "Ag", "Ag", "Ag", "Ag", "Ag", "Ag", "Ag", "Ag", "Ag", "Ag", "Ag", "Ag", "Ag", "Ag", "Ag", "Ag", "Ag", "Ag", "Ag", "Ag", "Ag", "Ag", "Ag", "Ag"], "cell": [[8.2096, 0.0, 0.0], [0.0, 9.178612, 0.0], [-2.086607, -0.99435, 21.018016]], "positions": [[4.089024, 8.256293, 16.627989], [6.142003, 0.903099, 17.234686], [4.088238, 2.681106, 18.264628], [4.086568, -0.025591, 19.234458], [6.138613, 1.785437, 20.091038], [6.138216, -0.969937, 21.029287], [2.067226, 1.858345, 0.949521], [4.119271, 3.669373, 1.806101], [4.117601, 0.962676, 2.775931], [2.063837, 2.740683, 3.805873], [2.064415, -0.023205, 4.41257], [4.09485, 1.889257, 15.314004], [6.152598, 3.696164, 14.006377], [2.047159, 0.931087, 13.394127], [4.10083, 2.707846, 12.372194], [4.102263, 0.012988, 11.399989], [2.05052, 1.821891, 10.520279], [4.103576, 3.630794, 9.64057], [4.10501, 0.935936, 8.668365], [6.158681, 2.712695, 7.646432], [2.053241, -0.052382, 7.034182], [4.11099, 1.754525, 5.726555], [6.141424, 3.666987, 16.627989], [-0.015197, 5.492405, 17.234686], [6.140638, 7.270412, 18.264628], [6.138968, 4.563715, 19.234458], [-0.018587, 6.374743, 20.091038], [-0.018984, 3.619369, 21.029287], [4.119626, 6.447651, 0.949521], [6.171671, 8.258678, 1.806101], [6.170001, 5.551982, 2.775931], [4.116237, 7.329989, 3.805873], [4.116815, 4.566101, 4.41257], [6.14725, 6.478562, 15.314004], [-0.004602, 8.28547, 14.006377], [4.099559, 5.520393, 13.394127], [6.15323, 7.297152, 12.372194], [6.154663, 4.602294, 11.399989], [4.10292, 6.411197, 10.520279], [6.155976, 8.2201, 9.64057], [6.15741, 5.525242, 8.668365], [0.001481, 7.302001, 7.646432], [4.105641, 4.536924, 7.034182], [6.16339, 6.343831, 5.726555], [-0.015776, 8.256293, 16.627989], [2.037203, 0.903099, 17.234686], [-0.016562, 2.681106, 18.264628], [-0.018232, -0.025591, 19.234458], [2.033813, 1.785437, 20.091038], [2.033416, -0.969937, 21.029287], [6.172026, 1.858345, 0.949521], [0.014471, 3.669373, 1.806101], [0.012801, 0.962676, 2.775931], [6.168637, 2.740683, 3.805873], [6.169215, -0.023205, 4.41257], [-0.00995, 1.889257, 15.314004], [2.047798, 3.696164, 14.006377], [6.151959, 0.931087, 13.394127], [-0.00397, 2.707846, 12.372194], [-0.002537, 0.012988, 11.399989], [6.15532, 1.821891, 10.520279], [-0.001224, 3.630794, 9.64057], [0.00021, 0.935936, 8.668365], [2.053881, 2.712695, 7.646432], [6.158041, -0.052382, 7.034182], [0.00619, 1.754525, 5.726555], [2.036624, 3.666987, 16.627989], [4.089603, 5.492405, 17.234686], [2.035838, 7.270412, 18.264628], [2.034168, 4.563715, 19.234458], [4.086213, 6.374743, 20.091038], [4.085816, 3.619369, 21.029287], [0.014826, 6.447651, 0.949521], [2.066871, 8.258678, 1.806101], [2.065201, 5.551982, 2.775931], [0.011437, 7.329989, 3.805873], [0.012015, 4.566101, 4.41257], [2.04245, 6.478562, 15.314004], [4.100198, 8.28547, 14.006377], [-0.005241, 5.520393, 13.394127], [2.04843, 7.297152, 12.372194], [2.049863, 4.602294, 11.399989], [-0.00188, 6.411197, 10.520279], [2.051176, 8.2201, 9.64057], [2.05261, 5.525242, 8.668365], [4.106281, 7.302001, 7.646432], [0.000841, 4.536924, 7.034182], [2.05859, 6.343831, 5.726555]]}, "relaxed_by_dft_angstrom": {"symbols": ["Ag", "Ag", "Ag", "Ag", "Ag", "Ag", "Ag", "Ag", "Ag", "Ag", "Ag", "Ag", "Ag", "Ag", "Ag", "Ag", "Ag", "Ag", "Ag", "Ag", "Ag", "Ag", "Ag", "Ag", "Ag", "Ag", "Ag", "Ag", "Ag", "Ag", "Ag", "Ag", "Ag", "Ag", "Ag", "Ag", "Ag", "Ag", "Ag", "Ag", "Ag", "Ag", "Ag", "Ag", "Ag", "Ag", "Ag", "Ag", "Ag", "Ag", "Ag", "Ag", "Ag", "Ag", "Ag", "Ag", "Ag", "Ag", "Ag", "Ag", "Ag", "Ag", "Ag", "Ag", "Ag", "Ag", "Ag", "Ag", "Ag", "Ag", "Ag", "Ag", "Ag", "Ag", "Ag", "Ag", "Ag", "Ag", "Ag", "Ag", "Ag", "Ag", "Ag", "Ag", "Ag", "Ag", "Ag", "Ag"], "cell": [[8.2096, 0.0, 0.0], [0.0, 9.178612, 0.0], [-2.086607, -0.99435, 21.018016]], "positions": [[4.089024, 8.256293, 16.627989], [6.142003, 0.903099, 17.234686], [4.088238, 2.681106, 18.264628], [4.086568, -0.025591, 19.234458], [6.138613, 1.785437, 20.091038], [6.138216, -0.969937, 21.029287], [2.067226, 1.858345, 0.949521], [4.119271, 3.669373, 1.806101], [4.117601, 0.962676, 2.775931], [2.063837, 2.740683, 3.805873], [2.064415, -0.023205, 4.41257], [4.09485, 1.889257, 15.314004], [6.152598, 3.696164, 14.006377], [2.047159, 0.931087, 13.394127], [4.10083, 2.707846, 12.372194], [4.102263, 0.012988, 11.399989], [2.05052, 1.821891, 10.520279], [4.103576, 3.630794, 9.64057], [4.10501, 0.935936, 8.668365], [6.158681, 2.712695, 7.646432], [2.053241, -0.052382, 7.034182], [4.11099, 1.754525, 5.726555], [6.141424, 3.666987, 16.627989], [-0.015197, 5.492405, 17.234686], [6.140638, 7.270412, 18.264628], [6.138968, 4.563715, 19.234458], [-0.018587, 6.374743, 20.091038], [-0.018984, 3.619369, 21.029287], [4.119626, 6.447651, 0.949521], [6.171671, 8.258679, 1.806101], [6.170001, 5.551982, 2.775931], [4.116237, 7.329989, 3.805873], [4.116815, 4.566101, 4.41257], [6.14725, 6.478563, 15.314004], [-0.004602, 8.28547, 14.006377], [4.099559, 5.520393, 13.394127], [6.15323, 7.297152, 12.372194], [6.154663, 4.602294, 11.399989], [4.10292, 6.411197, 10.520279], [6.155976, 8.2201, 9.64057], [6.15741, 5.525242, 8.668365], [0.001481, 7.302001, 7.646432], [4.105641, 4.536924, 7.034182], [6.16339, 6.343831, 5.726555], [-0.015776, 8.256293, 16.627989], [2.037203, 0.903099, 17.234686], [-0.016562, 2.681106, 18.264628], [-0.018232, -0.025591, 19.234458], [2.033813, 1.785437, 20.091038], [2.033416, -0.969937, 21.029287], [6.172026, 1.858345, 0.949521], [0.014471, 3.669373, 1.806101], [0.012801, 0.962676, 2.775931], [6.168637, 2.740683, 3.805873], [6.169215, -0.023205, 4.41257], [-0.00995, 1.889257, 15.314004], [2.047798, 3.696164, 14.006377], [6.151959, 0.931087, 13.394127], [-0.00397, 2.707846, 12.372194], [-0.002537, 0.012988, 11.399989], [6.15532, 1.821891, 10.520279], [-0.001224, 3.630794, 9.64057], [0.00021, 0.935936, 8.668365], [2.053881, 2.712695, 7.646432], [6.158041, -0.052382, 7.034182], [0.00619, 1.754525, 5.726555], [2.036624, 3.666987, 16.627989], [4.089603, 5.492405, 17.234686], [2.035838, 7.270412, 18.264628], [2.034168, 4.563715, 19.234458], [4.086213, 6.374743, 20.091038], [4.085816, 3.619369, 21.029287], [0.014826, 6.447651, 0.949521], [2.066871, 8.258679, 1.806101], [2.065201, 5.551982, 2.775931], [0.011437, 7.329989, 3.805873], [0.012015, 4.566101, 4.41257], [2.04245, 6.478563, 15.314004], [4.100198, 8.28547, 14.006377], [-0.005241, 5.520393, 13.394127], [2.04843, 7.297152, 12.372194], [2.049863, 4.602294, 11.399989], [-0.00188, 6.411197, 10.520279], [2.051176, 8.2201, 9.64057], [2.05261, 5.525242, 8.668365], [4.106281, 7.302001, 7.646432], [0.000841, 4.536924, 7.034182], [2.05859, 6.343831, 5.726555]]}}, {"cell": "Σ5(210) tilt boundary with one P", "site": "in place of one Ag, 0.2 Å from site 1, with like sites only 2.62 Å apart, 7 neighbours at 2.48–2.70 Å and the next at 3.12", "energy_from_the_grain_eV": -0.754, "k_mesh": [4, 4, 2], "energy_eV": -662296.474693629, "stress_GPa": [[1.3895, 0.001, -0.0499], [0.001, 1.4477, -0.1481], [-0.0499, -0.1481, 0.4338]], "total_site_moment_bohr_magnetons": 0.0, "start_made_by": "relaxation in the learned potential PET-OMat", "start_angstrom": {"symbols": ["Ag", "Ag", "Ag", "Ag", "Ag", "Ag", "Ag", "Ag", "Ag", "Ag", "Ag", "Ag", "Ag", "Ag", "Ag", "Ag", "Ag", "Ag", "Ag", "Ag", "Ag", "Ag", "Ag", "Ag", "Ag", "Ag", "Ag", "Ag", "Ag", "Ag", "Ag", "Ag", "Ag", "Ag", "Ag", "Ag", "Ag", "Ag", "Ag", "Ag", "Ag", "Ag", "Ag", "Ag", "Ag", "Ag", "Ag", "Ag", "Ag", "Ag", "Ag", "Ag", "Ag", "Ag", "Ag", "Ag", "Ag", "Ag", "Ag", "Ag", "Ag", "Ag", "Ag", "Ag", "Ag", "Ag", "Ag", "Ag", "Ag", "Ag", "Ag", "Ag", "Ag", "Ag", "Ag", "Ag", "Ag", "Ag", "P", "Ag", "Ag", "Ag", "Ag", "Ag", "Ag", "Ag", "Ag", "Ag"], "cell": [[8.2096, 0.0, 0.0], [0.0, 9.178612, 0.0], [-2.086607, -0.99435, 21.018016]], "positions": [[4.090969, 8.354798, 16.30242], [6.127227, 0.966394, 17.21359], [4.089211, 2.772607, 18.274304], [4.088952, 0.0115, 19.089341], [6.127685, 1.836465, 20.077741], [6.124718, -0.917041, 20.993506], [2.067228, 1.905475, 0.930301], [4.122647, 3.711489, 1.800661], [4.121006, 0.99791, 2.762553], [2.064549, 2.770659, 3.796945], [2.063346, 0.015779, 4.413122], [4.093221, 2.136303, 15.400284], [6.190941, 3.629067, 14.011242], [2.189928, 0.819726, 13.587851], [4.100368, 2.713554, 12.39328], [4.103241, -0.020949, 11.456527], [2.050155, 1.76136, 10.57183], [4.102508, 3.571418, 9.657236], [4.103586, 0.876108, 8.716932], [6.15318, 2.663491, 7.682777], [2.056769, -0.091844, 7.039606], [4.112477, 1.746897, 5.741739], [6.182206, 3.741874, 16.640129], [-0.014723, 5.566874, 17.311984], [6.08614, 7.348467, 18.197634], [6.13884, 4.64072, 19.243155], [-0.017058, 6.452345, 20.084413], [-0.018369, 3.677721, 21.02904], [4.119295, 6.503269, 0.958109], [6.171889, 8.305865, 1.800343], [6.172219, 5.592471, 2.785246], [4.11503, 7.363929, 3.820974], [4.115621, 4.593078, 4.420007], [6.253867, 6.413406, 15.335035], [-0.00572, 8.263939, 13.999747], [4.098465, 5.472061, 13.513252], [6.121584, 7.249307, 12.411822], [6.163034, 4.548906, 11.416178], [4.101925, 6.342826, 10.52064], [6.147504, 8.167432, 9.650275], [6.165025, 5.475128, 8.694233], [0.000871, 7.255883, 7.661892], [4.10502, 4.493029, 7.048921], [6.162601, 6.329522, 5.741597], [-0.015404, 8.318622, 16.624376], [2.053276, 0.965837, 17.21371], [-0.01513, 2.724738, 18.285686], [-0.016983, 0.022717, 19.221453], [2.047358, 1.835393, 20.076814], [2.04857, -0.917487, 20.994059], [6.172217, 1.895088, 0.901803], [0.011907, 3.712769, 1.803396], [0.010098, 0.998214, 2.761307], [6.168445, 2.771621, 3.791011], [6.170542, 0.013026, 4.414145], [-0.008683, 1.857916, 15.319805], [2.006244, 3.629607, 14.011765], [6.005315, 0.81815, 13.594878], [-0.00474, 2.541558, 12.428607], [-0.003805, -0.063118, 11.40077], [6.154465, 1.762312, 10.57175], [-0.001004, 3.565382, 9.675777], [-0.000325, 0.884943, 8.686684], [2.057738, 2.663269, 7.679474], [6.151849, -0.092288, 7.040479], [0.004557, 1.752276, 5.737791], [1.99844, 3.741622, 16.640808], [4.090114, 5.563449, 17.189634], [2.092512, 7.348618, 18.197917], [2.03702, 4.64085, 19.242798], [4.087684, 6.435135, 20.078212], [4.086409, 3.678583, 21.033166], [0.01575, 6.504178, 0.957106], [2.066994, 8.311694, 1.79832], [2.064485, 5.592858, 2.779556], [0.013078, 7.362158, 3.823044], [0.013528, 4.591493, 4.425967], [1.934073, 6.411766, 15.336766], [4.098765, 8.093489, 13.849391], [-0.006797, 5.471432, 13.353048], [2.078248, 7.250108, 12.411195], [2.040348, 4.548455, 11.416194], [-0.001293, 6.376623, 10.561615], [2.058554, 8.167367, 9.649889], [2.042897, 5.474701, 8.692897], [4.1045, 7.253377, 7.661819], [-0.001465, 4.484352, 7.055574], [2.058715, 6.329224, 5.740978]]}, "relaxed_by_dft_angstrom": {"symbols": ["Ag", "Ag", "Ag", "Ag", "Ag", "Ag", "Ag", "Ag", "Ag", "Ag", "Ag", "Ag", "Ag", "Ag", "Ag", "Ag", "Ag", "Ag", "Ag", "Ag", "Ag", "Ag", "Ag", "Ag", "Ag", "Ag", "Ag", "Ag", "Ag", "Ag", "Ag", "Ag", "Ag", "Ag", "Ag", "Ag", "Ag", "Ag", "Ag", "Ag", "Ag", "Ag", "Ag", "Ag", "Ag", "Ag", "Ag", "Ag", "Ag", "Ag", "Ag", "Ag", "Ag", "Ag", "Ag", "Ag", "Ag", "Ag", "Ag", "Ag", "Ag", "Ag", "Ag", "Ag", "Ag", "Ag", "Ag", "Ag", "Ag", "Ag", "Ag", "Ag", "Ag", "Ag", "Ag", "Ag", "Ag", "Ag", "P", "Ag", "Ag", "Ag", "Ag", "Ag", "Ag", "Ag", "Ag", "Ag"], "cell": [[8.2096, 0.0, 0.0], [0.0, 9.178612, 0.0], [-2.086607, -0.99435, 21.018016]], "positions": [[4.087988, 8.34261, 16.331145], [6.124993, 0.963736, 17.206994], [4.089081, 2.771946, 18.275167], [4.087698, 0.008982, 19.099731], [6.12796, 1.830477, 20.075714], [6.12512, -0.915666, 21.003], [2.067746, 1.906945, 0.935871], [4.12326, 3.715023, 1.801448], [4.121374, 1.004912, 2.766542], [2.065914, 2.781961, 3.803551], [2.066646, 0.022507, 4.41501], [4.094064, 2.12759, 15.399861], [6.191336, 3.630276, 14.013096], [2.185308, 0.814719, 13.596716], [4.101643, 2.713035, 12.392273], [4.101044, -0.020552, 11.451581], [2.050803, 1.756418, 10.571011], [4.101163, 3.567452, 9.655501], [4.103212, 0.873472, 8.707302], [6.150854, 2.664467, 7.677852], [2.051368, -0.093245, 7.035896], [4.11481, 1.760755, 5.738996], [6.174416, 3.743512, 16.63798], [-0.014742, 5.561419, 17.303829], [6.086034, 7.346339, 18.201493], [6.142264, 4.635754, 19.247382], [-0.016358, 6.4515, 20.081966], [-0.018067, 3.672744, 21.032347], [4.117088, 6.504946, 0.963126], [6.170844, 8.309401, 1.804779], [6.171507, 5.598633, 2.787364], [4.118536, 7.374844, 3.825744], [4.117826, 4.599183, 4.422894], [6.253304, 6.395414, 15.330953], [-0.005142, 8.254417, 13.999083], [4.097843, 5.460107, 13.503424], [6.11973, 7.246835, 12.403208], [6.160628, 4.549004, 11.414379], [4.104113, 6.335267, 10.506158], [6.14066, 8.163827, 9.652312], [6.166407, 5.471801, 8.68387], [-0.001413, 7.257474, 7.65512], [4.104609, 4.498171, 7.04602], [6.162005, 6.352277, 5.735793], [-0.015003, 8.31257, 16.61905], [2.055482, 0.961669, 17.206826], [-0.016463, 2.723649, 18.277456], [-0.01687, 0.018029, 19.220406], [2.046214, 1.83091, 20.073197], [2.04791, -0.916026, 21.002001], [6.1727, 1.897185, 0.906716], [0.011254, 3.715436, 1.80461], [0.01057, 1.005065, 2.768198], [6.16868, 2.780166, 3.797561], [6.168451, 0.021884, 4.416744], [-0.007957, 1.852845, 15.320151], [2.007392, 3.630121, 14.008698], [6.011676, 0.814032, 13.602866], [-0.00602, 2.537195, 12.427664], [-0.002004, -0.069224, 11.402776], [6.152996, 1.754365, 10.572205], [-0.001641, 3.558956, 9.678202], [-0.001282, 0.880066, 8.684247], [2.058354, 2.665027, 7.670446], [6.156088, -0.092329, 7.035624], [0.005068, 1.763661, 5.730892], [2.004819, 3.740383, 16.634057], [4.089192, 5.555928, 17.207274], [2.090894, 7.34694, 18.202756], [2.033297, 4.635466, 19.244746], [4.086605, 6.434095, 20.086604], [4.086991, 3.679484, 21.033551], [0.018238, 6.505834, 0.962399], [2.068008, 8.314685, 1.797978], [2.065585, 5.60063, 2.784972], [0.011249, 7.377206, 3.832298], [0.014175, 4.602278, 4.427437], [1.933838, 6.395556, 15.334273], [4.101099, 8.108396, 13.861993], [-0.005415, 5.470324, 13.355401], [2.082239, 7.246184, 12.406351], [2.041946, 4.551217, 11.411654], [-0.004186, 6.372927, 10.558567], [2.065315, 8.162052, 9.653294], [2.040273, 5.471515, 8.682251], [4.105534, 7.258452, 7.646438], [-0.002649, 4.482141, 7.050764], [2.060125, 6.353653, 5.734771]]}}, {"cell": "Σ5(210) tilt boundary with one P", "site": "interstitial, 7 neighbours at 2.50–2.63 Å and the next at 3.08", "energy_from_the_grain_eV": -0.68, "k_mesh": [4, 4, 2], "energy_eV": -669900.330397011, "stress_GPa": [[0.5467, -0.004, -0.059], [-0.004, 0.4241, -0.0354], [-0.059, -0.0354, -0.8748]], "total_site_moment_bohr_magnetons": 0.0, "start_made_by": "relaxation in the learned potential PET-OMat", "start_angstrom": {"symbols": ["Ag", "Ag", "Ag", "Ag", "Ag", "Ag", "Ag", "Ag", "Ag", "Ag", "Ag", "Ag", "Ag", "Ag", "Ag", "Ag", "Ag", "Ag", "Ag", "Ag", "Ag", "Ag", "Ag", "Ag", "Ag", "Ag", "Ag", "Ag", "Ag", "Ag", "Ag", "Ag", "Ag", "Ag", "Ag", "Ag", "Ag", "Ag", "Ag", "Ag", "Ag", "Ag", "Ag", "Ag", "Ag", "Ag", "Ag", "Ag", "Ag", "Ag", "Ag", "Ag", "Ag", "Ag", "Ag", "Ag", "Ag", "Ag", "Ag", "Ag", "Ag", "Ag", "Ag", "Ag", "Ag", "Ag", "Ag", "Ag", "Ag", "Ag", "Ag", "Ag", "Ag", "Ag", "Ag", "Ag", "Ag", "Ag", "Ag", "Ag", "Ag", "Ag", "Ag", "Ag", "Ag", "Ag", "Ag", "Ag", "P"], "cell": [[8.2096, 0.0, 0.0], [0.0, 9.178612, 0.0], [-2.086607, -0.99435, 21.018016]], "positions": [[4.081184, 8.226839, 16.631465], [6.13402, 0.874034, 17.219772], [4.081664, 2.657446, 18.264514], [4.079195, -0.044439, 19.217682], [6.132885, 1.769524, 20.063445], [6.131854, -0.984673, 20.997996], [2.058659, 1.852635, 0.909462], [4.092264, 3.676883, 1.763893], [4.096602, 0.95118, 2.7314], [2.05396, 2.738985, 3.758723], [2.057242, 0.005781, 4.411102], [4.087924, 1.87184, 15.332805], [6.146911, 3.687668, 14.021486], [2.041186, 0.915868, 13.435536], [4.090908, 2.696483, 12.41559], [4.093037, 0.005344, 11.438841], [2.043768, 1.816691, 10.58087], [4.075614, 3.63797, 9.699204], [4.081279, 0.925387, 8.723635], [6.150629, 2.669745, 7.863467], [2.046116, -0.025854, 7.042141], [4.068994, 1.686113, 5.73664], [6.128919, 3.64098, 16.634244], [-0.024039, 5.461422, 17.229752], [6.133563, 7.243389, 18.256099], [6.124384, 4.550027, 19.228529], [-0.026372, 6.356789, 20.080367], [-0.027347, 3.617243, 20.994081], [4.109356, 6.447108, 0.937933], [6.162714, 8.271855, 1.786993], [6.162427, 5.579329, 2.730188], [4.088861, 7.368015, 3.753518], [4.050044, 4.610494, 4.383473], [6.139934, 6.45937, 15.321614], [-0.011265, 8.268291, 14.021486], [4.095496, 5.508167, 13.414345], [6.147183, 7.287362, 12.389073], [6.147665, 4.592795, 11.423297], [4.096558, 6.413478, 10.543346], [6.148411, 8.235922, 9.668431], [6.148565, 5.555108, 8.721067], [0.009723, 7.342639, 7.703224], [4.030742, 4.57585, 7.07695], [6.154499, 6.559024, 5.725028], [-0.024896, 8.224548, 16.631496], [2.028339, 0.872737, 17.222064], [-0.026111, 2.659628, 18.254344], [-0.025981, -0.044441, 19.217244], [2.02406, 1.769932, 20.063131], [2.023326, -0.984844, 20.997967], [6.163222, 1.84562, 0.902939], [0.02476, 3.676895, 1.764135], [0.017369, 0.949302, 2.731866], [6.162824, 2.693505, 3.607847], [6.158848, -0.021664, 4.408101], [-0.018328, 1.872893, 15.329548], [2.040202, 3.686979, 14.033871], [6.144279, 0.917413, 13.429747], [-0.007338, 2.69516, 12.414139], [-0.006891, 0.00469, 11.438065], [6.147962, 1.80962, 10.584457], [0.012943, 3.638094, 9.699257], [0.00832, 0.924189, 8.722948], [2.044314, 2.707302, 7.708769], [6.148604, -0.040906, 7.051627], [0.029445, 1.68103, 5.734608], [2.031906, 3.639686, 16.643529], [4.081207, 5.467109, 17.227879], [2.026648, 7.243034, 18.255306], [2.033536, 4.551009, 19.231792], [4.078829, 6.361004, 20.081855], [4.077667, 3.604605, 21.017343], [0.007352, 6.447462, 0.936963], [2.058059, 8.267635, 1.782422], [2.055272, 5.560671, 2.749224], [0.022589, 7.370009, 3.755242], [0.059603, 4.611176, 4.385594], [2.033967, 6.458269, 15.320477], [4.09344, 8.265965, 14.020955], [-0.015131, 5.509259, 13.413455], [2.041512, 7.287359, 12.390139], [2.042943, 4.60833, 11.447921], [-0.008819, 6.41337, 10.541346], [2.044729, 8.231479, 9.673231], [2.045855, 5.538756, 8.712037], [4.081814, 7.340442, 7.702793], [0.059952, 4.579917, 7.078558], [2.050221, 6.404814, 5.73244], [6.156125, 3.96837, 5.739475]]}, "relaxed_by_dft_angstrom": {"symbols": ["Ag", "Ag", "Ag", "Ag", "Ag", "Ag", "Ag", "Ag", "Ag", "Ag", "Ag", "Ag", "Ag", "Ag", "Ag", "Ag", "Ag", "Ag", "Ag", "Ag", "Ag", "Ag", "Ag", "Ag", "Ag", "Ag", "Ag", "Ag", "Ag", "Ag", "Ag", "Ag", "Ag", "Ag", "Ag", "Ag", "Ag", "Ag", "Ag", "Ag", "Ag", "Ag", "Ag", "Ag", "Ag", "Ag", "Ag", "Ag", "Ag", "Ag", "Ag", "Ag", "Ag", "Ag", "Ag", "Ag", "Ag", "Ag", "Ag", "Ag", "Ag", "Ag", "Ag", "Ag", "Ag", "Ag", "Ag", "Ag", "Ag", "Ag", "Ag", "Ag", "Ag", "Ag", "Ag", "Ag", "Ag", "Ag", "Ag", "Ag", "Ag", "Ag", "Ag", "Ag", "Ag", "Ag", "Ag", "Ag", "P"], "cell": [[8.2096, 0.0, 0.0], [0.0, 9.178612, 0.0], [-2.086607, -0.99435, 21.018016]], "positions": [[4.082536, 8.21871, 16.62944], [6.133638, 0.867547, 17.202723], [4.082359, 2.651316, 18.255637], [4.079175, -0.046154, 19.213759], [6.134374, 1.769335, 20.057532], [6.131449, -0.983763, 20.996325], [2.057985, 1.857317, 0.90897], [4.095972, 3.681578, 1.764021], [4.094604, 0.953488, 2.730634], [2.055438, 2.741346, 3.76694], [2.056045, 0.002329, 4.414645], [4.08603, 1.864523, 15.333797], [6.144419, 3.680262, 14.025252], [2.040369, 0.909527, 13.450974], [4.088491, 2.696168, 12.419461], [4.093708, 0.005351, 11.439747], [2.044307, 1.821031, 10.586863], [4.078998, 3.641849, 9.699348], [4.07913, 0.926905, 8.72554], [6.150975, 2.669783, 7.889802], [2.04551, -0.029204, 7.039995], [4.067653, 1.695119, 5.740531], [6.130368, 3.639546, 16.631998], [-0.024197, 5.453981, 17.22065], [6.132068, 7.236963, 18.253018], [6.124094, 4.546867, 19.229151], [-0.026706, 6.358525, 20.075082], [-0.027572, 3.618102, 20.992916], [4.108095, 6.451152, 0.936821], [6.16208, 8.273719, 1.786917], [6.162195, 5.584792, 2.731964], [4.094322, 7.370219, 3.762265], [4.043568, 4.616749, 4.383503], [6.139135, 6.447961, 15.320869], [-0.011243, 8.258703, 14.025033], [4.097528, 5.502047, 13.422409], [6.146021, 7.285057, 12.390134], [6.146086, 4.594647, 11.423922], [4.096686, 6.418159, 10.544617], [6.149462, 8.235472, 9.669357], [6.148582, 5.555615, 8.718599], [0.004133, 7.341931, 7.696626], [4.018484, 4.579895, 7.075504], [6.155256, 6.587948, 5.729567], [-0.026335, 8.217358, 16.629664], [2.028793, 0.862855, 17.206051], [-0.027957, 2.653931, 18.247008], [-0.027495, -0.045589, 19.213949], [2.022598, 1.770207, 20.054279], [2.023398, -0.981931, 20.993097], [6.164081, 1.846207, 0.893222], [0.01967, 3.682653, 1.76367], [0.018273, 0.952621, 2.733665], [6.161972, 2.694096, 3.586234], [6.159156, -0.011334, 4.409751], [-0.017852, 1.867363, 15.331268], [2.043801, 3.684535, 14.036856], [6.145035, 0.909718, 13.442259], [-0.004967, 2.696515, 12.419415], [-0.007672, 0.005401, 11.441315], [6.147259, 1.810518, 10.599195], [0.008988, 3.642006, 9.699436], [0.010209, 0.925679, 8.728336], [2.044825, 2.705051, 7.705979], [6.15027, -0.032094, 7.05068], [0.033116, 1.69355, 5.7364], [2.030659, 3.633104, 16.640714], [4.08149, 5.457919, 17.216993], [2.02708, 7.237011, 18.249135], [2.032284, 4.549945, 19.230205], [4.078429, 6.359593, 20.081863], [4.077348, 3.603738, 21.011137], [0.007497, 6.45162, 0.936467], [2.058526, 8.272657, 1.780809], [2.055952, 5.568348, 2.747702], [0.016096, 7.369716, 3.766281], [0.068096, 4.615314, 4.385338], [2.034477, 6.447756, 15.320511], [4.095452, 8.261186, 14.024911], [-0.01521, 5.499481, 13.421147], [2.043158, 7.28697, 12.395146], [2.04471, 4.610938, 11.445864], [-0.009292, 6.417851, 10.545833], [2.043326, 8.233713, 9.676087], [2.045763, 5.544612, 8.71721], [4.087485, 7.340846, 7.693584], [0.073105, 4.582603, 7.076278], [2.051669, 6.4206, 5.732618], [6.155585, 3.956267, 5.740434]]}}, {"cell": "Σ5(210) tilt boundary with one P", "site": "interstitial, 8 neighbours at 2.45–2.84 Å and the next at 3.18", "energy_from_the_grain_eV": -0.338, "k_mesh": [4, 4, 2], "energy_eV": -669899.989275104, "stress_GPa": [[0.2937, 0.0071, -0.0467], [0.0071, 0.4351, 0.2059], [-0.0467, 0.2059, -0.8584]], "total_site_moment_bohr_magnetons": 0.0, "start_made_by": "relaxation in the learned potential PET-OMat", "start_angstrom": {"symbols": ["Ag", "Ag", "Ag", "Ag", "Ag", "Ag", "Ag", "Ag", "Ag", "Ag", "Ag", "Ag", "Ag", "Ag", "Ag", "Ag", "Ag", "Ag", "Ag", "Ag", "Ag", "Ag", "Ag", "Ag", "Ag", "Ag", "Ag", "Ag", "Ag", "Ag", "Ag", "Ag", "Ag", "Ag", "Ag", "Ag", "Ag", "Ag", "Ag", "Ag", "Ag", "Ag", "Ag", "Ag", "Ag", "Ag", "Ag", "Ag", "Ag", "Ag", "Ag", "Ag", "Ag", "Ag", "Ag", "Ag", "Ag", "Ag", "Ag", "Ag", "Ag", "Ag", "Ag", "Ag", "Ag", "Ag", "Ag", "Ag", "Ag", "Ag", "Ag", "Ag", "Ag", "Ag", "Ag", "Ag", "Ag", "Ag", "Ag", "Ag", "Ag", "Ag", "Ag", "Ag", "Ag", "Ag", "Ag", "Ag", "P"], "cell": [[8.2096, 0.0, 0.0], [0.0, 9.178612, 0.0], [-2.086607, -0.99435, 21.018016]], "positions": [[4.087309, 8.312082, 16.576039], [6.138376, 0.966642, 17.187482], [4.085511, 2.777216, 18.221989], [4.086215, 0.064839, 19.153102], [6.122212, 1.89737, 20.009441], [6.128385, -0.86959, 20.936357], [2.066182, 1.913823, 0.72088], [4.181018, 3.845474, 1.739721], [4.17473, 1.110449, 2.678027], [2.055853, 3.315052, 5.35625], [2.061884, 0.532534, 4.362199], [4.097041, 1.858897, 15.311024], [6.151889, 3.525281, 14.005402], [2.046027, 0.739248, 13.458434], [4.107062, 2.506684, 12.39528], [4.099873, -0.196124, 11.40171], [2.050806, 1.597432, 10.606474], [4.117421, 3.429589, 9.673224], [4.101372, 0.688896, 8.702609], [6.157665, 2.506926, 7.804471], [2.053134, -0.26216, 6.916293], [4.266857, 1.5824, 5.858456], [6.14866, 3.741035, 16.615392], [-0.016156, 5.564662, 17.231987], [6.140032, 7.338461, 18.202068], [6.143551, 4.670069, 19.218023], [-0.019361, 6.492772, 20.078629], [-0.020209, 3.755625, 20.981524], [4.103232, 6.615205, 0.945161], [6.169468, 8.436964, 1.743718], [6.166166, 5.809221, 2.730958], [3.960672, 7.584599, 3.896462], [4.222914, 4.811675, 4.379479], [6.146465, 6.406539, 15.283065], [-0.004192, 8.077086, 13.966407], [4.094885, 5.329733, 13.381885], [6.151173, 7.101748, 12.349298], [6.155267, 4.41244, 11.402102], [4.093126, 6.211507, 10.503232], [6.15607, 8.012816, 9.635272], [6.158249, 5.333585, 8.670078], [0.004056, 7.101393, 7.653394], [4.147815, 4.316683, 7.018277], [6.16074, 6.377301, 5.720412], [-0.017953, 8.31318, 16.560551], [2.03927, 0.967727, 17.182484], [-0.016802, 2.761184, 18.238627], [-0.018347, 0.050317, 19.127131], [2.048729, 1.896556, 20.008433], [2.041177, -0.869331, 20.936585], [6.169971, 2.001474, 0.8441], [-0.051407, 3.845074, 1.742418], [-0.047732, 1.109345, 2.677084], [6.169129, 2.860113, 3.81777], [6.165894, 0.04953, 4.373675], [-0.012612, 1.857722, 15.316205], [2.048768, 3.519226, 13.995982], [6.153506, 0.738886, 13.448169], [-0.008994, 2.506892, 12.397168], [0.000893, -0.194538, 11.396704], [6.155254, 1.601949, 10.577083], [-0.014387, 3.429341, 9.673494], [0.003403, 0.68892, 8.701391], [2.052427, 2.45662, 7.904258], [6.158021, -0.255646, 7.024874], [-0.151495, 1.580363, 5.859736], [2.024582, 3.741592, 16.607791], [4.087719, 5.554574, 17.226962], [2.033713, 7.339492, 18.20232], [2.028544, 4.669509, 19.215734], [4.085274, 6.483647, 20.052003], [4.084489, 3.772887, 20.990999], [0.026613, 6.614721, 0.94668], [2.064922, 8.408746, 1.82631], [2.063576, 5.693187, 2.771327], [0.163349, 7.586576, 3.893399], [-0.101851, 4.819163, 4.379992], [2.04336, 6.410822, 15.282964], [4.100211, 8.082512, 13.978298], [0.000391, 5.327811, 13.381583], [2.051668, 7.111249, 12.337352], [2.05047, 4.402389, 11.387033], [0.008554, 6.212638, 10.504896], [2.052058, 8.019853, 9.580934], [2.051899, 5.307934, 8.647611], [4.10338, 7.102161, 7.654674], [-0.041553, 4.315186, 7.017093], [2.058568, 6.240777, 5.774801], [2.066689, 2.955449, 2.954616]]}, "relaxed_by_dft_angstrom": {"symbols": ["Ag", "Ag", "Ag", "Ag", "Ag", "Ag", "Ag", "Ag", "Ag", "Ag", "Ag", "Ag", "Ag", "Ag", "Ag", "Ag", "Ag", "Ag", "Ag", "Ag", "Ag", "Ag", "Ag", "Ag", "Ag", "Ag", "Ag", "Ag", "Ag", "Ag", "Ag", "Ag", "Ag", "Ag", "Ag", "Ag", "Ag", "Ag", "Ag", "Ag", "Ag", "Ag", "Ag", "Ag", "Ag", "Ag", "Ag", "Ag", "Ag", "Ag", "Ag", "Ag", "Ag", "Ag", "Ag", "Ag", "Ag", "Ag", "Ag", "Ag", "Ag", "Ag", "Ag", "Ag", "Ag", "Ag", "Ag", "Ag", "Ag", "Ag", "Ag", "Ag", "Ag", "Ag", "Ag", "Ag", "Ag", "Ag", "Ag", "Ag", "Ag", "Ag", "Ag", "Ag", "Ag", "Ag", "Ag", "Ag", "P"], "cell": [[8.2096, 0.0, 0.0], [0.0, 9.178612, 0.0], [-2.086607, -0.99435, 21.018016]], "positions": [[4.084111, 8.316136, 16.572537], [6.138396, 0.964751, 17.17747], [4.085147, 2.779412, 18.217164], [4.084809, 0.072317, 19.157797], [6.12533, 1.904869, 20.010791], [6.131103, -0.864888, 20.940351], [2.065557, 1.911824, 0.710734], [4.196431, 3.856808, 1.734669], [4.16189, 1.123423, 2.686353], [2.055183, 3.309629, 5.368131], [2.060564, 0.518276, 4.379014], [4.094256, 1.842857, 15.309566], [6.152454, 3.508379, 14.003205], [2.045798, 0.720842, 13.471684], [4.107916, 2.494848, 12.396396], [4.098488, -0.198549, 11.403038], [2.049589, 1.597568, 10.609942], [4.119189, 3.432335, 9.675954], [4.105659, 0.692789, 8.698612], [6.158173, 2.513603, 7.799018], [2.055157, -0.253793, 6.927285], [4.276819, 1.583621, 5.850585], [6.147422, 3.738514, 16.606653], [-0.01658, 5.561114, 17.22867], [6.139822, 7.345961, 18.194133], [6.141725, 4.677119, 19.212698], [-0.020427, 6.501266, 20.074971], [-0.020069, 3.765206, 20.977387], [4.10411, 6.616662, 0.943506], [6.169502, 8.44701, 1.738829], [6.166539, 5.81928, 2.732989], [3.962406, 7.589167, 3.905134], [4.219448, 4.814691, 4.375581], [6.146139, 6.391049, 15.279534], [-0.00503, 8.061487, 13.966227], [4.095648, 5.314357, 13.398659], [6.150368, 7.093052, 12.34874], [6.156268, 4.408998, 11.404277], [4.094456, 6.210372, 10.509357], [6.155425, 8.015332, 9.635136], [6.158841, 5.336396, 8.670231], [0.007439, 7.10481, 7.65817], [4.149784, 4.321375, 7.012796], [6.160148, 6.376861, 5.720255], [-0.014887, 8.312389, 16.553249], [2.038625, 0.967249, 17.181374], [-0.017336, 2.764167, 18.232062], [-0.017536, 0.053954, 19.120881], [2.045351, 1.905314, 20.010205], [2.03756, -0.864406, 20.94382], [6.170097, 2.005379, 0.854162], [-0.063667, 3.856168, 1.737855], [-0.034531, 1.123858, 2.68385], [6.169593, 2.860049, 3.848329], [6.167312, 0.048904, 4.360624], [-0.009822, 1.839858, 15.312229], [2.049558, 3.502462, 13.993146], [6.154817, 0.722877, 13.461491], [-0.009643, 2.494539, 12.399577], [0.00169, -0.198155, 11.397124], [6.155862, 1.600063, 10.57739], [-0.01606, 3.43123, 9.675724], [-0.001202, 0.692104, 8.696193], [2.052246, 2.465074, 7.913552], [6.156671, -0.261986, 7.010775], [-0.160826, 1.581376, 5.853971], [2.02555, 3.739177, 16.599298], [4.087013, 5.555247, 17.212331], [2.033532, 7.343876, 18.199487], [2.028909, 4.674692, 19.210389], [4.08599, 6.493676, 20.045005], [4.084475, 3.7804, 20.982399], [0.02478, 6.615976, 0.943146], [2.064883, 8.402268, 1.830851], [2.06381, 5.7041, 2.775548], [0.161529, 7.592085, 3.899579], [-0.099398, 4.822385, 4.376669], [2.042195, 6.396278, 15.279654], [4.101694, 8.067763, 13.980284], [0.002018, 5.312514, 13.393742], [2.052341, 7.101843, 12.340195], [2.050149, 4.398469, 11.386929], [0.007488, 6.211762, 10.511308], [2.051456, 8.02312, 9.587055], [2.051264, 5.309039, 8.648262], [4.099127, 7.104711, 7.656752], [-0.042792, 4.319149, 7.011894], [2.057136, 6.25896, 5.771976], [2.070358, 2.964769, 2.946413]]}}, {"cell": "clean Σ9(221) tilt boundary", "dft_version": "0.2.0", "k_mesh": [4, 4, 2], "energy_eV": -729973.9654584253, "stress_GPa": [[0.9094, 0.0, -0.0], [0.0, -0.1898, 0.0012], [-0.0, 0.0012, -0.1653]], "total_site_moment_bohr_magnetons": 0.0, "start_made_by": "relaxation in the learned potential PET-OMat", "start_angstrom": {"symbols": ["Ag", "Ag", "Ag", "Ag", "Ag", "Ag", "Ag", "Ag", "Ag", "Ag", "Ag", "Ag", "Ag", "Ag", "Ag", "Ag", "Ag", "Ag", "Ag", "Ag", "Ag", "Ag", "Ag", "Ag", "Ag", "Ag", "Ag", "Ag", "Ag", "Ag", "Ag", "Ag", "Ag", "Ag", "Ag", "Ag", "Ag", "Ag", "Ag", "Ag", "Ag", "Ag", "Ag", "Ag", "Ag", "Ag", "Ag", "Ag", "Ag", "Ag", "Ag", "Ag", "Ag", "Ag", "Ag", "Ag", "Ag", "Ag", "Ag", "Ag", "Ag", "Ag", "Ag", "Ag", "Ag", "Ag", "Ag", "Ag", "Ag", "Ag", "Ag", "Ag", "Ag", "Ag", "Ag", "Ag", "Ag", "Ag", "Ag", "Ag", "Ag", "Ag", "Ag", "Ag", "Ag", "Ag", "Ag", "Ag", "Ag", "Ag", "Ag", "Ag", "Ag", "Ag", "Ag", "Ag"], "cell": [[8.707596, 0.0, -0.0], [-0.0, 8.707596, -0.0], [0.0, -0.87076, 22.539511]], "positions": [[0.721107, 5.164327, 16.982692], [2.172373, 0.85327, 18.207372], [0.721107, 3.188183, 18.85959], [2.172373, 5.669962, 19.395938], [0.721107, -0.659623, 20.12996], [2.172373, 1.745143, 20.911504], [0.721107, 4.210205, 21.51801], [2.172373, 6.636723, 22.15543], [0.721107, 1.18628, 0.41057], [2.172373, 3.612797, 1.04799], [0.721107, 6.07786, 1.654497], [2.172373, 8.482626, 2.43604], [0.721107, 2.153041, 3.170062], [2.172373, 4.634819, 3.706411], [0.721107, 6.969732, 4.358628], [2.172373, 2.658675, 5.583309], [2.172373, 7.520952, 16.382705], [0.721107, 1.277627, 15.784224], [2.172373, 3.648886, 15.05628], [0.721107, 6.07953, 14.312937], [2.172373, -0.187838, 13.683051], [0.721107, 2.218915, 13.018023], [2.172373, 4.634779, 12.289835], [0.721107, 7.057175, 11.613167], [2.172373, 0.765828, 10.952833], [0.721107, 3.188224, 10.276165], [2.172373, 5.604088, 9.547977], [0.721107, 8.010841, 8.882949], [2.172373, 1.743473, 8.253064], [0.721107, 4.174116, 7.50972], [2.172373, 6.545376, 6.781776], [0.721107, 0.302051, 6.183296], [3.623639, 5.164327, 16.982692], [5.074905, 0.85327, 18.207372], [3.623639, 3.188183, 18.85959], [5.074905, 5.669962, 19.395938], [3.623639, -0.659623, 20.12996], [5.074905, 1.745143, 20.911504], [3.623639, 4.210205, 21.51801], [5.074905, 6.636723, 22.15543], [3.623639, 1.18628, 0.41057], [5.074905, 3.612797, 1.04799], [3.623639, 6.07786, 1.654497], [5.074905, 8.482626, 2.43604], [3.623639, 2.153041, 3.170062], [5.074905, 4.634819, 3.706411], [3.623639, 6.969732, 4.358628], [5.074905, 2.658675, 5.583309], [5.074905, 7.520952, 16.382705], [3.623639, 1.277627, 15.784224], [5.074905, 3.648886, 15.05628], [3.623639, 6.07953, 14.312937], [5.074905, -0.187838, 13.683051], [3.623639, 2.218915, 13.018023], [5.074905, 4.634779, 12.289835], [3.623639, 7.057175, 11.613167], [5.074905, 0.765828, 10.952833], [3.623639, 3.188224, 10.276165], [5.074905, 5.604088, 9.547977], [3.623639, 8.010841, 8.882949], [5.074905, 1.743473, 8.253064], [3.623639, 4.174116, 7.50972], [5.074905, 6.545376, 6.781776], [3.623639, 0.302051, 6.183296], [6.526171, 5.164327, 16.982692], [7.977437, 0.85327, 18.207372], [6.526171, 3.188183, 18.85959], [7.977437, 5.669962, 19.395938], [6.526171, -0.659623, 20.12996], [7.977437, 1.745143, 20.911504], [6.526171, 4.210205, 21.51801], [7.977437, 6.636723, 22.15543], [6.526171, 1.18628, 0.41057], [7.977437, 3.612797, 1.04799], [6.526171, 6.07786, 1.654497], [7.977437, 8.482626, 2.43604], [6.526171, 2.153041, 3.170062], [7.977437, 4.634819, 3.706411], [6.526171, 6.969732, 4.358628], [7.977437, 2.658675, 5.583309], [7.977437, 7.520952, 16.382705], [6.526171, 1.277627, 15.784224], [7.977437, 3.648886, 15.05628], [6.526171, 6.07953, 14.312937], [7.977437, -0.187838, 13.683051], [6.526171, 2.218915, 13.018023], [7.977437, 4.634779, 12.289835], [6.526171, 7.057175, 11.613167], [7.977437, 0.765828, 10.952833], [6.526171, 3.188224, 10.276165], [7.977437, 5.604088, 9.547977], [6.526171, 8.010841, 8.882949], [7.977437, 1.743473, 8.253064], [6.526171, 4.174116, 7.50972], [7.977437, 6.545376, 6.781776], [6.526171, 0.302051, 6.183296]]}, "relaxed_by_dft_angstrom": {"symbols": ["Ag", "Ag", "Ag", "Ag", "Ag", "Ag", "Ag", "Ag", "Ag", "Ag", "Ag", "Ag", "Ag", "Ag", "Ag", "Ag", "Ag", "Ag", "Ag", "Ag", "Ag", "Ag", "Ag", "Ag", "Ag", "Ag", "Ag", "Ag", "Ag", "Ag", "Ag", "Ag", "Ag", "Ag", "Ag", "Ag", "Ag", "Ag", "Ag", "Ag", "Ag", "Ag", "Ag", "Ag", "Ag", "Ag", "Ag", "Ag", "Ag", "Ag", "Ag", "Ag", "Ag", "Ag", "Ag", "Ag", "Ag", "Ag", "Ag", "Ag", "Ag", "Ag", "Ag", "Ag", "Ag", "Ag", "Ag", "Ag", "Ag", "Ag", "Ag", "Ag", "Ag", "Ag", "Ag", "Ag", "Ag", "Ag", "Ag", "Ag", "Ag", "Ag", "Ag", "Ag", "Ag", "Ag", "Ag", "Ag", "Ag", "Ag", "Ag", "Ag", "Ag", "Ag", "Ag", "Ag"], "cell": [[8.707596, 0.0, 0.0], [0.0, 8.707596, 0.0], [0.0, -0.87076, 22.539511]], "positions": [[0.721107, 5.164327, 16.982692], [2.172373, 0.85327, 18.207372], [0.721107, 3.188183, 18.85959], [2.172373, 5.669962, 19.395938], [0.721107, -0.659623, 20.12996], [2.172373, 1.745143, 20.911504], [0.721107, 4.210205, 21.51801], [2.172373, 6.636723, 22.15543], [0.721107, 1.18628, 0.41057], [2.172373, 3.612797, 1.04799], [0.721107, 6.07786, 1.654497], [2.172373, 8.482626, 2.43604], [0.721107, 2.153041, 3.170062], [2.172373, 4.634819, 3.706411], [0.721107, 6.969732, 4.358628], [2.172373, 2.658675, 5.583309], [2.172373, 7.520952, 16.382705], [0.721107, 1.277627, 15.784224], [2.172373, 3.648886, 15.05628], [0.721107, 6.07953, 14.312937], [2.172373, -0.187838, 13.683051], [0.721107, 2.218915, 13.018023], [2.172373, 4.634779, 12.289835], [0.721107, 7.057175, 11.613167], [2.172373, 0.765828, 10.952833], [0.721107, 3.188224, 10.276165], [2.172373, 5.604088, 9.547977], [0.721107, 8.010841, 8.882949], [2.172373, 1.743473, 8.253064], [0.721107, 4.174116, 7.50972], [2.172373, 6.545376, 6.781776], [0.721107, 0.302051, 6.183296], [3.623639, 5.164327, 16.982692], [5.074905, 0.85327, 18.207372], [3.623639, 3.188183, 18.85959], [5.074905, 5.669962, 19.395938], [3.623639, -0.659623, 20.12996], [5.074905, 1.745143, 20.911504], [3.623639, 4.210205, 21.51801], [5.074905, 6.636723, 22.15543], [3.623639, 1.18628, 0.41057], [5.074905, 3.612797, 1.04799], [3.623639, 6.07786, 1.654497], [5.074905, 8.482626, 2.43604], [3.623639, 2.153041, 3.170062], [5.074905, 4.634819, 3.706411], [3.623639, 6.969732, 4.358628], [5.074905, 2.658675, 5.583309], [5.074905, 7.520952, 16.382705], [3.623639, 1.277627, 15.784224], [5.074905, 3.648886, 15.05628], [3.623639, 6.07953, 14.312937], [5.074905, -0.187838, 13.683051], [3.623639, 2.218915, 13.018023], [5.074905, 4.634779, 12.289835], [3.623639, 7.057175, 11.613167], [5.074905, 0.765828, 10.952833], [3.623639, 3.188224, 10.276165], [5.074905, 5.604088, 9.547977], [3.623639, 8.010841, 8.882949], [5.074905, 1.743473, 8.253064], [3.623639, 4.174116, 7.50972], [5.074905, 6.545376, 6.781776], [3.623639, 0.302051, 6.183296], [6.526171, 5.164327, 16.982692], [7.977437, 0.85327, 18.207372], [6.526171, 3.188183, 18.85959], [7.977437, 5.669962, 19.395938], [6.526171, -0.659623, 20.12996], [7.977437, 1.745143, 20.911504], [6.526171, 4.210205, 21.51801], [7.977437, 6.636723, 22.15543], [6.526171, 1.18628, 0.41057], [7.977437, 3.612797, 1.04799], [6.526171, 6.07786, 1.654497], [7.977437, 8.482626, 2.43604], [6.526171, 2.153041, 3.170062], [7.977437, 4.634819, 3.706411], [6.526171, 6.969732, 4.358628], [7.977437, 2.658675, 5.583309], [7.977437, 7.520952, 16.382705], [6.526171, 1.277627, 15.784224], [7.977437, 3.648886, 15.05628], [6.526171, 6.07953, 14.312937], [7.977437, -0.187838, 13.683051], [6.526171, 2.218915, 13.018023], [7.977437, 4.634779, 12.289835], [6.526171, 7.057175, 11.613167], [7.977437, 0.765828, 10.952833], [6.526171, 3.188224, 10.276165], [7.977437, 5.604088, 9.547977], [6.526171, 8.010841, 8.882949], [7.977437, 1.743473, 8.253064], [6.526171, 4.174116, 7.50972], [7.977437, 6.545376, 6.781776], [6.526171, 0.302051, 6.183296]]}}, {"cell": "Σ9(221) tilt boundary with one P", "site": "interstitial, with like sites only 2.89 Å apart, 8 neighbours at 2.43–2.64 Å and the next at 3.62", "energy_from_the_grain_eV": -0.37, "k_mesh": [4, 4, 2], "energy_eV": -730732.7303196882, "stress_GPa": [[0.1702, -0.0, -0.0], [-0.0, -0.885, 0.0604], [-0.0, 0.0604, -1.1305]], "total_site_moment_bohr_magnetons": 0.0, "start_made_by": "relaxation in the learned potential PET-OMat", "start_angstrom": {"symbols": ["Ag", "Ag", "Ag", "Ag", "Ag", "Ag", "Ag", "Ag", "Ag", "Ag", "Ag", "Ag", "Ag", "Ag", "Ag", "Ag", "Ag", "Ag", "Ag", "Ag", "Ag", "Ag", "Ag", "Ag", "Ag", "Ag", "Ag", "Ag", "Ag", "Ag", "Ag", "Ag", "Ag", "Ag", "Ag", "Ag", "Ag", "Ag", "Ag", "Ag", "Ag", "Ag", "Ag", "Ag", "Ag", "Ag", "Ag", "Ag", "Ag", "Ag", "Ag", "Ag", "Ag", "Ag", "Ag", "Ag", "Ag", "Ag", "Ag", "Ag", "Ag", "Ag", "Ag", "Ag", "Ag", "Ag", "Ag", "Ag", "Ag", "Ag", "Ag", "Ag", "Ag", "Ag", "Ag", "Ag", "Ag", "Ag", "Ag", "Ag", "Ag", "Ag", "Ag", "Ag", "Ag", "Ag", "Ag", "Ag", "Ag", "Ag", "Ag", "Ag", "Ag", "Ag", "Ag", "Ag", "P"], "cell": [[8.707596, 0.0, 0.0], [0.0, 8.707596, 0.0], [0.0, -0.87076, 22.539511]], "positions": [[0.762815, 5.136475, 16.970205], [2.187775, 0.835953, 18.233684], [0.792672, 3.206275, 19.012614], [2.181485, 5.707175, 19.413417], [0.733576, -0.655454, 20.199298], [2.179365, 1.742482, 20.971628], [0.722245, 4.240305, 21.581929], [2.1787, 6.643814, 22.200181], [0.724741, 1.187125, 0.464874], [2.176006, 3.621762, 1.083988], [0.722433, 6.087865, 1.697108], [2.17597, 8.485608, 2.478737], [0.723833, 2.157918, 3.195862], [2.173025, 4.636448, 3.732847], [0.72435, 6.966179, 4.379046], [2.177164, 2.661483, 5.594285], [2.161302, 7.497364, 16.403714], [0.754094, 1.235598, 15.732154], [2.191785, 3.641107, 15.001772], [0.737982, 6.124841, 14.279367], [2.176793, -0.183315, 13.678038], [0.740522, 2.198041, 12.927568], [2.166188, 4.641556, 12.276398], [0.728689, 7.076426, 11.577222], [2.185108, 0.757803, 10.923056], [0.72698, 3.19397, 10.231053], [2.173437, 5.60761, 9.545565], [0.726307, 8.017745, 8.85726], [2.178603, 1.743708, 8.243588], [0.723778, 4.183784, 7.491677], [2.174042, 6.54747, 6.787558], [0.72368, 0.310647, 6.170258], [3.624113, 5.143727, 16.990115], [5.060451, 0.835953, 18.233684], [3.624113, 3.191873, 18.907548], [5.066741, 5.707175, 19.413417], [3.624113, -0.643351, 20.184544], [5.068861, 1.742482, 20.971628], [3.624113, 4.223264, 21.539715], [5.069526, 6.643814, 22.200181], [3.624113, 1.188166, 0.458473], [5.07222, 3.621762, 1.083988], [3.624113, 6.078581, 1.680072], [5.072256, 8.485608, 2.478737], [3.624113, 2.154904, 3.194353], [5.075201, 4.636448, 3.732847], [3.624113, 6.95986, 4.376595], [5.071062, 2.661483, 5.594285], [5.086924, 7.497364, 16.403714], [3.624113, 1.249876, 15.785531], [5.056441, 3.641107, 15.001772], [3.624113, 6.075831, 14.322062], [5.071433, -0.183315, 13.678038], [3.624113, 2.208424, 12.995032], [5.082038, 4.641556, 12.276398], [3.624113, 7.05686, 11.623064], [5.063118, 0.757803, 10.923056], [3.624113, 3.193972, 10.272819], [5.074789, 5.60761, 9.545565], [3.624113, 8.00314, 8.872113], [5.069623, 1.743708, 8.243588], [3.624113, 4.179972, 7.513746], [5.074184, 6.54747, 6.787558], [3.624113, 0.302258, 6.175785], [6.48541, 5.136475, 16.970205], [7.977911, 0.745152, 18.293779], [6.455554, 3.206275, 19.012614], [7.977911, 5.735741, 19.41854], [6.51465, -0.655454, 20.199298], [7.977911, 1.7443, 20.988197], [6.525981, 4.240305, 21.581929], [7.977911, 6.646987, 22.211523], [6.523485, 1.187125, 0.464874], [7.977911, 3.622604, 1.096552], [6.525793, 6.087865, 1.697108], [7.977911, 8.491861, 2.484473], [6.524393, 2.157918, 3.195862], [7.977911, 4.641714, 3.738421], [6.523876, 6.966179, 4.379046], [7.977911, 2.661182, 5.588913], [7.977911, 7.486785, 16.369041], [6.494132, 1.235598, 15.732154], [7.977911, 3.739929, 14.753758], [6.510244, 6.124841, 14.279367], [7.977911, -0.180591, 13.63786], [6.507704, 2.198041, 12.927568], [7.977911, 4.676769, 12.186708], [6.519537, 7.076426, 11.577222], [7.977911, 0.764017, 10.902563], [6.521246, 3.19397, 10.231053], [7.977911, 5.619671, 9.507705], [6.521919, 8.017745, 8.85726], [7.977911, 1.746932, 8.232613], [6.524448, 4.183784, 7.491677], [7.977911, 6.553607, 6.778091], [6.524545, 0.310647, 6.170258], [7.977911, 2.959483, 17.043497]]}, "relaxed_by_dft_angstrom": {"symbols": ["Ag", "Ag", "Ag", "Ag", "Ag", "Ag", "Ag", "Ag", "Ag", "Ag", "Ag", "Ag", "Ag", "Ag", "Ag", "Ag", "Ag", "Ag", "Ag", "Ag", "Ag", "Ag", "Ag", "Ag", "Ag", "Ag", "Ag", "Ag", "Ag", "Ag", "Ag", "Ag", "Ag", "Ag", "Ag", "Ag", "Ag", "Ag", "Ag", "Ag", "Ag", "Ag", "Ag", "Ag", "Ag", "Ag", "Ag", "Ag", "Ag", "Ag", "Ag", "Ag", "Ag", "Ag", "Ag", "Ag", "Ag", "Ag", "Ag", "Ag", "Ag", "Ag", "Ag", "Ag", "Ag", "Ag", "Ag", "Ag", "Ag", "Ag", "Ag", "Ag", "Ag", "Ag", "Ag", "Ag", "Ag", "Ag", "Ag", "Ag", "Ag", "Ag", "Ag", "Ag", "Ag", "Ag", "Ag", "Ag", "Ag", "Ag", "Ag", "Ag", "Ag", "Ag", "Ag", "Ag", "P"], "cell": [[8.707596, 0.0, 0.0], [0.0, 8.707596, 0.0], [0.0, -0.87076, 22.539511]], "positions": [[0.773573, 5.136682, 16.972963], [2.187996, 0.83308, 18.238103], [0.80497, 3.207082, 19.015253], [2.181536, 5.717181, 19.408212], [0.733774, -0.658367, 20.19889], [2.179451, 1.742261, 20.970145], [0.72109, 4.243837, 21.57751], [2.178326, 6.643094, 22.208439], [0.722777, 1.187576, 0.463913], [2.175495, 3.625569, 1.09049], [0.72222, 6.083856, 1.702445], [2.177066, 8.489161, 2.485302], [0.724251, 2.152891, 3.197409], [2.17574, 4.633359, 3.74873], [0.724659, 6.962778, 4.376733], [2.175872, 2.652976, 5.594258], [2.159234, 7.499811, 16.416161], [0.757416, 1.229488, 15.740746], [2.192675, 3.634563, 15.007878], [0.740694, 6.123449, 14.286484], [2.17661, -0.181364, 13.683835], [0.739653, 2.200338, 12.931059], [2.164209, 4.6419, 12.278274], [0.727263, 7.079206, 11.577096], [2.184711, 0.761398, 10.922473], [0.728027, 3.198051, 10.220208], [2.174658, 5.610088, 9.542611], [0.726164, 8.019307, 8.851465], [2.180138, 1.739485, 8.238429], [0.724, 4.190058, 7.474702], [2.173337, 6.544359, 6.782964], [0.724035, 0.307823, 6.15573], [3.624113, 5.146149, 16.984784], [5.06023, 0.83308, 18.238103], [3.624113, 3.193887, 18.892277], [5.06669, 5.717181, 19.408212], [3.624113, -0.651034, 20.182401], [5.068775, 1.742261, 20.970145], [3.624113, 4.223643, 21.536201], [5.0699, 6.643094, 22.208439], [3.624113, 1.193495, 0.456987], [5.072731, 3.625569, 1.09049], [3.624113, 6.078013, 1.686097], [5.07116, 8.489161, 2.485302], [3.624113, 2.145596, 3.200135], [5.072486, 4.633359, 3.74873], [3.624113, 6.957742, 4.374729], [5.072354, 2.652976, 5.594258], [5.088991, 7.499811, 16.416161], [3.624113, 1.251065, 15.791641], [5.055551, 3.634563, 15.007878], [3.624113, 6.078118, 14.32451], [5.071616, -0.181364, 13.683835], [3.624113, 2.212548, 12.991462], [5.084017, 4.6419, 12.278274], [3.624113, 7.059616, 11.625727], [5.063515, 0.761398, 10.922473], [3.624113, 3.200231, 10.264918], [5.073568, 5.610088, 9.542611], [3.624113, 8.00246, 8.86892], [5.068088, 1.739485, 8.238429], [3.624113, 4.183524, 7.498949], [5.074889, 6.544359, 6.782964], [3.624113, 0.297244, 6.162921], [6.474653, 5.136682, 16.972963], [7.977911, 0.732763, 18.300287], [6.443256, 3.207082, 19.015253], [7.977911, 5.738699, 19.411638], [6.514452, -0.658367, 20.19889], [7.977911, 1.748841, 20.982327], [6.527136, 4.243837, 21.57751], [7.977911, 6.646955, 22.216578], [6.525449, 1.187576, 0.463913], [7.977911, 3.622387, 1.099931], [6.526006, 6.083856, 1.702445], [7.977911, 8.496284, 2.495746], [6.523975, 2.152891, 3.197409], [7.977911, 4.640075, 3.753109], [6.523567, 6.962778, 4.376733], [7.977911, 2.657228, 5.588546], [7.977911, 7.47513, 16.384599], [6.49081, 1.229488, 15.740746], [7.977911, 3.751248, 14.739725], [6.507532, 6.123449, 14.286484], [7.977911, -0.17965, 13.645942], [6.508573, 2.200338, 12.931059], [7.977911, 4.678389, 12.179325], [6.520963, 7.079206, 11.577096], [7.977911, 0.769857, 10.900557], [6.520199, 3.198051, 10.220208], [7.977911, 5.619564, 9.502273], [6.522062, 8.019307, 8.851465], [7.977911, 1.744777, 8.224341], [6.524226, 4.190058, 7.474702], [7.977911, 6.552435, 6.774421], [6.524191, 0.307823, 6.15573], [7.977911, 2.965807, 17.035876]]}}, {"cell": "Σ9(221) tilt boundary with one P", "site": "in place of one Ag, 0.1 Å from site 1, with like sites only 2.90 Å apart, 10 neighbours at 2.58–2.94 Å and the next at 4.00", "energy_from_the_grain_eV": -0.339, "k_mesh": [4, 4, 2], "energy_eV": -723128.7870415848, "stress_GPa": [[0.8551, -0.0, -0.0], [-0.0, 0.0215, -0.089], [-0.0, -0.089, 0.4223]], "total_site_moment_bohr_magnetons": 0.0, "start_made_by": "relaxation in the learned potential PET-OMat", "start_angstrom": {"symbols": ["Ag", "Ag", "Ag", "Ag", "Ag", "Ag", "Ag", "Ag", "Ag", "Ag", "Ag", "Ag", "Ag", "Ag", "Ag", "P", "Ag", "Ag", "Ag", "Ag", "Ag", "Ag", "Ag", "Ag", "Ag", "Ag", "Ag", "Ag", "Ag", "Ag", "Ag", "Ag", "Ag", "Ag", "Ag", "Ag", "Ag", "Ag", "Ag", "Ag", "Ag", "Ag", "Ag", "Ag", "Ag", "Ag", "Ag", "Ag", "Ag", "Ag", "Ag", "Ag", "Ag", "Ag", "Ag", "Ag", "Ag", "Ag", "Ag", "Ag", "Ag", "Ag", "Ag", "Ag", "Ag", "Ag", "Ag", "Ag", "Ag", "Ag", "Ag", "Ag", "Ag", "Ag", "Ag", "Ag", "Ag", "Ag", "Ag", "Ag", "Ag", "Ag", "Ag", "Ag", "Ag", "Ag", "Ag", "Ag", "Ag", "Ag", "Ag", "Ag", "Ag", "Ag", "Ag", "Ag"], "cell": [[8.707596, 0.0, 0.0], [0.0, 8.707596, 0.0], [0.0, -0.87076, 22.539511]], "positions": [[0.722722, 5.168422, 16.994552], [2.173317, 0.837296, 18.223859], [0.723344, 3.175743, 18.873868], [2.173317, 5.649358, 19.419914], [0.72387, -0.677086, 20.155964], [2.173317, 1.725654, 20.943754], [0.726648, 4.174714, 21.549104], [2.173317, 6.60505, 22.181544], [0.724429, 1.166797, 0.446013], [2.173317, 3.572155, 1.133824], [0.742963, 6.015369, 1.696605], [2.173317, 8.432287, 2.437828], [0.723526, 2.081138, 3.252719], [2.173317, 4.518416, 3.921064], [0.725372, 6.931285, 4.37068], [2.173317, 2.614605, 5.6655], [2.173317, 7.52818, 16.370668], [0.722608, 1.290793, 15.791532], [2.173317, 3.664887, 15.053047], [0.722612, 6.094274, 14.309302], [2.173317, -0.162127, 13.670987], [0.722909, 2.245266, 13.010769], [2.173317, 4.661878, 12.275821], [0.722824, 7.089084, 11.604922], [2.173317, 0.80735, 10.92702], [0.722914, 3.227507, 10.250661], [2.173317, 5.645368, 9.530521], [0.718487, 8.066153, 8.865292], [2.173317, 1.781513, 8.224847], [0.743415, 4.22015, 7.436433], [2.173317, 6.648801, 6.800325], [0.737413, 0.391686, 6.072883], [3.623912, 5.168422, 16.994552], [5.074807, 0.834459, 18.219318], [3.62329, 3.175743, 18.873868], [5.074204, 5.646132, 19.416378], [3.622764, -0.677086, 20.155964], [5.075813, 1.719953, 20.922119], [3.619986, 4.174714, 21.549104], [5.066068, 6.601601, 22.175206], [3.622206, 1.166797, 0.446013], [5.070592, 3.566511, 1.067196], [3.603672, 6.015369, 1.696605], [5.071941, 8.445612, 2.443605], [3.623108, 2.081138, 3.252719], [5.0927, 4.62349, 3.683488], [3.621262, 6.931285, 4.37068], [5.110968, 2.710803, 5.595833], [5.074848, 7.526438, 16.370283], [3.624026, 1.290793, 15.791532], [5.075899, 3.66539, 15.054079], [3.624022, 6.094274, 14.309302], [5.076017, -0.165102, 13.67581], [3.623726, 2.245266, 13.010769], [5.073694, 4.661771, 12.278216], [3.623811, 7.089084, 11.604922], [5.074114, 0.800275, 10.946506], [3.623721, 3.227507, 10.250661], [5.059999, 5.634043, 9.524434], [3.628147, 8.066153, 8.865292], [5.08631, 1.779478, 8.246904], [3.60322, 4.22015, 7.436433], [5.06141, 6.625222, 6.791912], [3.609221, 0.391686, 6.072883], [6.527115, 5.172901, 16.991898], [7.979423, 0.834459, 18.219318], [6.527115, 3.174213, 18.859499], [7.980027, 5.646132, 19.416378], [6.527115, -0.68821, 20.146838], [7.978418, 1.719953, 20.922119], [6.527115, 4.173593, 21.532267], [7.988162, 6.601601, 22.175206], [6.527115, 1.148646, 0.415112], [7.983638, 3.566511, 1.067196], [6.527115, 6.056727, 1.650346], [7.982289, 8.445612, 2.443605], [6.527115, 2.11238, 3.178329], [7.96153, 4.62349, 3.683488], [6.527115, 6.958836, 4.370517], [7.943263, 2.710803, 5.595833], [7.979382, 7.526438, 16.370283], [6.527115, 1.291153, 15.791754], [7.978332, 3.66539, 15.054079], [6.527115, 6.09428, 14.30621], [7.978213, -0.165102, 13.67581], [6.527115, 2.244372, 13.013377], [7.980537, 4.661771, 12.278216], [6.527115, 7.079035, 11.597003], [7.980116, 0.800275, 10.946506], [6.527115, 3.226917, 10.269116], [7.994232, 5.634043, 9.524434], [6.527115, 8.049147, 8.882017], [7.967921, 1.779478, 8.246904], [6.527115, 4.248052, 7.505895], [7.99282, 6.625222, 6.791912], [6.527115, 0.330736, 6.160926]]}, "relaxed_by_dft_angstrom": {"symbols": ["Ag", "Ag", "Ag", "Ag", "Ag", "Ag", "Ag", "Ag", "Ag", "Ag", "Ag", "Ag", "Ag", "Ag", "Ag", "P", "Ag", "Ag", "Ag", "Ag", "Ag", "Ag", "Ag", "Ag", "Ag", "Ag", "Ag", "Ag", "Ag", "Ag", "Ag", "Ag", "Ag", "Ag", "Ag", "Ag", "Ag", "Ag", "Ag", "Ag", "Ag", "Ag", "Ag", "Ag", "Ag", "Ag", "Ag", "Ag", "Ag", "Ag", "Ag", "Ag", "Ag", "Ag", "Ag", "Ag", "Ag", "Ag", "Ag", "Ag", "Ag", "Ag", "Ag", "Ag", "Ag", "Ag", "Ag", "Ag", "Ag", "Ag", "Ag", "Ag", "Ag", "Ag", "Ag", "Ag", "Ag", "Ag", "Ag", "Ag", "Ag", "Ag", "Ag", "Ag", "Ag", "Ag", "Ag", "Ag", "Ag", "Ag", "Ag", "Ag", "Ag", "Ag", "Ag", "Ag"], "cell": [[8.707596, 0.0, 0.0], [0.0, 8.707596, 0.0], [0.0, -0.87076, 22.539511]], "positions": [[0.721606, 5.173588, 16.994119], [2.173317, 0.836535, 18.225781], [0.722592, 3.176545, 18.857562], [2.173317, 5.657036, 19.412247], [0.723588, -0.684, 20.150384], [2.173317, 1.727431, 20.939291], [0.726653, 4.174894, 21.5419], [2.173317, 6.603344, 22.186106], [0.725319, 1.164998, 0.444135], [2.173317, 3.570456, 1.138032], [0.7427, 6.013583, 1.700473], [2.173317, 8.441222, 2.448632], [0.719745, 2.08057, 3.249801], [2.173317, 4.531097, 3.914266], [0.723065, 6.929436, 4.372536], [2.173317, 2.600605, 5.632813], [2.173317, 7.533381, 16.376266], [0.721215, 1.29697, 15.798912], [2.173317, 3.658097, 15.066429], [0.724024, 6.096335, 14.310568], [2.173317, -0.158775, 13.674108], [0.721657, 2.246088, 13.009306], [2.173317, 4.658357, 12.280128], [0.724466, 7.088983, 11.602421], [2.173317, 0.81257, 10.920631], [0.724339, 3.229412, 10.237837], [2.173317, 5.645159, 9.523749], [0.719732, 8.075821, 8.857196], [2.173317, 1.787228, 8.211723], [0.743294, 4.224593, 7.419411], [2.173317, 6.646254, 6.79596], [0.73142, 0.380668, 6.072514], [3.625028, 5.173588, 16.994119], [5.076045, 0.830228, 18.224731], [3.624042, 3.176545, 18.857562], [5.075465, 5.652953, 19.417227], [3.623046, -0.684, 20.150384], [5.074114, 1.72098, 20.919313], [3.619981, 4.174894, 21.5419], [5.066221, 6.602118, 22.182031], [3.621316, 1.164998, 0.444135], [5.069915, 3.565192, 1.074976], [3.603934, 6.013583, 1.700473], [5.070084, 8.449509, 2.453982], [3.626889, 2.08057, 3.249801], [5.09347, 4.623215, 3.695296], [3.623569, 6.929436, 4.372536], [5.115048, 2.701464, 5.59387], [5.073919, 7.530853, 16.37755], [3.625419, 1.29697, 15.798912], [5.076441, 3.660954, 15.06738], [3.62261, 6.096335, 14.310568], [5.077731, -0.166503, 13.681779], [3.624977, 2.246088, 13.009306], [5.072482, 4.65778, 12.285043], [3.622168, 7.088983, 11.602421], [5.075397, 0.800224, 10.948515], [3.622295, 3.229412, 10.237837], [5.058091, 5.631419, 9.524542], [3.626902, 8.075821, 8.857196], [5.088468, 1.7817, 8.248054], [3.603341, 4.224593, 7.419411], [5.061993, 6.620157, 6.794628], [3.615214, 0.380668, 6.072514], [6.527115, 5.18029, 16.994374], [7.978185, 0.830228, 18.224731], [6.527115, 3.174107, 18.844987], [7.978765, 5.652953, 19.417227], [6.527115, -0.693082, 20.145561], [7.980116, 1.72098, 20.919313], [6.527115, 4.169229, 21.528967], [7.988009, 6.602118, 22.182031], [6.527115, 1.148126, 0.4135], [7.984315, 3.565192, 1.074976], [6.527115, 6.057612, 1.654448], [7.984147, 8.449509, 2.453982], [6.527115, 2.106165, 3.181232], [7.96076, 4.623215, 3.695296], [6.527115, 6.957276, 4.375599], [7.939182, 2.701464, 5.59387], [7.980311, 7.530853, 16.37755], [6.527115, 1.29809, 15.800922], [7.97779, 3.660954, 15.06738], [6.527115, 6.096286, 14.310117], [7.976499, -0.166503, 13.681779], [6.527115, 2.242641, 13.016873], [7.981749, 4.65778, 12.285043], [6.527115, 7.076548, 11.598525], [7.978833, 0.800224, 10.948515], [6.527115, 3.228701, 10.267211], [7.996139, 5.631419, 9.524542], [6.527115, 8.048681, 8.885709], [7.965762, 1.7817, 8.248054], [6.527115, 4.248792, 7.491963], [7.992238, 6.620157, 6.794628], [6.527115, 0.327285, 6.164663]]}}, {"cell": "Σ9(221) tilt boundary with one P", "site": "in place of one Ag, 0.2 Å from site 2, with like sites only 2.90 Å apart, 10 neighbours at 2.60–2.98 Å and the next at 3.92", "energy_from_the_grain_eV": -0.241, "k_mesh": [4, 4, 2], "energy_eV": -723128.6998089431, "stress_GPa": [[0.8843, -0.0, -0.0], [-0.0, 0.1036, -0.2146], [-0.0, -0.2146, 0.1833]], "total_site_moment_bohr_magnetons": 0.0, "start_made_by": "relaxation in the learned potential PET-OMat", "start_angstrom": {"symbols": ["Ag", "Ag", "Ag", "Ag", "Ag", "Ag", "Ag", "Ag", "Ag", "Ag", "Ag", "Ag", "Ag", "Ag", "Ag", "Ag", "Ag", "Ag", "Ag", "Ag", "Ag", "Ag", "Ag", "Ag", "Ag", "Ag", "Ag", "Ag", "Ag", "Ag", "Ag", "Ag", "Ag", "Ag", "Ag", "Ag", "Ag", "Ag", "Ag", "Ag", "Ag", "Ag", "Ag", "Ag", "Ag", "Ag", "Ag", "Ag", "Ag", "Ag", "Ag", "Ag", "Ag", "Ag", "Ag", "Ag", "Ag", "Ag", "Ag", "Ag", "Ag", "Ag", "Ag", "Ag", "Ag", "Ag", "P", "Ag", "Ag", "Ag", "Ag", "Ag", "Ag", "Ag", "Ag", "Ag", "Ag", "Ag", "Ag", "Ag", "Ag", "Ag", "Ag", "Ag", "Ag", "Ag", "Ag", "Ag", "Ag", "Ag", "Ag", "Ag", "Ag", "Ag", "Ag", "Ag"], "cell": [[8.707596, 0.0, 0.0], [0.0, 8.707596, 0.0], [0.0, -0.87076, 22.539511]], "positions": [[0.737224, 5.10652, 16.94553], [2.173317, 0.959195, 18.167976], [0.732869, 3.272981, 18.921926], [2.173317, 5.763424, 19.353023], [0.710308, -0.569158, 20.064388], [2.173317, 1.79551, 20.914756], [0.73316, 4.302033, 21.536037], [2.173317, 6.729844, 22.118382], [0.713284, 1.25572, 0.39017], [2.173317, 3.675787, 1.046395], [0.719795, 6.142476, 1.649378], [2.173317, 8.541458, 2.403557], [0.7235, 2.202473, 3.158516], [2.173317, 4.677926, 3.715739], [0.723333, 7.024109, 4.341474], [2.173317, 2.664814, 5.578742], [2.173317, 7.49321, 16.459002], [0.715234, 1.173455, 15.744356], [2.173317, 3.562047, 15.045665], [0.717865, 6.041734, 14.344794], [2.173317, -0.263059, 13.682613], [0.720237, 2.145307, 13.002763], [2.173317, 4.587872, 12.311943], [0.721446, 7.002428, 11.621122], [2.173317, 0.713402, 10.944499], [0.719025, 3.155839, 10.292451], [2.173317, 5.569566, 9.55363], [0.721555, 7.97325, 8.880884], [2.173317, 1.730143, 8.262038], [0.719954, 4.158101, 7.518746], [2.173317, 6.52562, 6.762156], [0.722991, 0.30579, 6.205507], [3.60941, 5.10652, 16.94553], [5.105984, 1.048646, 18.161458], [3.613765, 3.272981, 18.921926], [5.054439, 5.780903, 19.349562], [3.636326, -0.569158, 20.064388], [5.069429, 1.813555, 20.921317], [3.613474, 4.302033, 21.536037], [5.076465, 6.716007, 22.120716], [3.633351, 1.25572, 0.39017], [5.076037, 3.680414, 1.055128], [3.626839, 6.142476, 1.649378], [5.077006, 8.536789, 2.417496], [3.623134, 2.202473, 3.158516], [5.076905, 4.677953, 3.723009], [3.623301, 7.024109, 4.341474], [5.076208, 2.658593, 5.579044], [5.103618, 7.450423, 16.604419], [3.6314, 1.173455, 15.744356], [5.067096, 3.56046, 15.040308], [3.628769, 6.041734, 14.344794], [5.077454, -0.28838, 13.709397], [3.626397, 2.145307, 13.002763], [5.082157, 4.594533, 12.325488], [3.625188, 7.002428, 11.621122], [5.077104, 0.705565, 10.954043], [3.627609, 3.155839, 10.292451], [5.078614, 5.571061, 9.561482], [3.625079, 7.97325, 8.880884], [5.076804, 1.725945, 8.265111], [3.62668, 4.158101, 7.518746], [5.07685, 6.526715, 6.763236], [3.623643, 0.30579, 6.205507], [6.527115, 4.864517, 17.096248], [7.948246, 1.048646, 18.161458], [6.527115, 3.199765, 19.076819], [7.999791, 5.780903, 19.349562], [6.527115, -0.585983, 20.06568], [7.984802, 1.813555, 20.921317], [6.527115, 4.288075, 21.465985], [7.977765, 6.716007, 22.120716], [6.527115, 1.248755, 0.397222], [7.978193, 3.680414, 1.055128], [6.527115, 6.130078, 1.619204], [7.977224, 8.536789, 2.417496], [6.527115, 2.202956, 3.160348], [7.977325, 4.677953, 3.723009], [6.527115, 7.018803, 4.334847], [7.978022, 2.658593, 5.579044], [7.950612, 7.450423, 16.604419], [6.527115, 1.153466, 15.714072], [7.987134, 3.56046, 15.040308], [6.527115, 6.010856, 14.469236], [7.976776, -0.28838, 13.709397], [6.527115, 2.141893, 13.002808], [7.972073, 4.594533, 12.325488], [6.527115, 6.993003, 11.659043], [7.977126, 0.705565, 10.954043], [6.527115, 3.15331, 10.29627], [7.975616, 5.571061, 9.561482], [6.527115, 7.970581, 8.89223], [7.977426, 1.725945, 8.265111], [6.527115, 4.156536, 7.520432], [7.97738, 6.526715, 6.763236], [6.527115, 0.300337, 6.207713]]}, "relaxed_by_dft_angstrom": {"symbols": ["Ag", "Ag", "Ag", "Ag", "Ag", "Ag", "Ag", "Ag", "Ag", "Ag", "Ag", "Ag", "Ag", "Ag", "Ag", "Ag", "Ag", "Ag", "Ag", "Ag", "Ag", "Ag", "Ag", "Ag", "Ag", "Ag", "Ag", "Ag", "Ag", "Ag", "Ag", "Ag", "Ag", "Ag", "Ag", "Ag", "Ag", "Ag", "Ag", "Ag", "Ag", "Ag", "Ag", "Ag", "Ag", "Ag", "Ag", "Ag", "Ag", "Ag", "Ag", "Ag", "Ag", "Ag", "Ag", "Ag", "Ag", "Ag", "Ag", "Ag", "Ag", "Ag", "Ag", "Ag", "Ag", "Ag", "P", "Ag", "Ag", "Ag", "Ag", "Ag", "Ag", "Ag", "Ag", "Ag", "Ag", "Ag", "Ag", "Ag", "Ag", "Ag", "Ag", "Ag", "Ag", "Ag", "Ag", "Ag", "Ag", "Ag", "Ag", "Ag", "Ag", "Ag", "Ag", "Ag"], "cell": [[8.707596, 0.0, 0.0], [0.0, 8.707596, 0.0], [0.0, -0.87076, 22.539511]], "positions": [[0.736038, 5.107521, 16.952614], [2.173317, 0.964723, 18.167397], [0.733372, 3.271411, 18.9191], [2.173317, 5.771329, 19.357785], [0.709343, -0.568567, 20.059511], [2.173317, 1.799799, 20.915176], [0.738977, 4.304345, 21.536492], [2.173317, 6.734848, 22.126138], [0.71169, 1.255522, 0.388158], [2.173317, 3.679832, 1.055661], [0.722218, 6.143141, 1.653334], [2.173317, 8.550609, 2.414141], [0.722848, 2.201104, 3.159745], [2.173317, 4.678581, 3.732099], [0.723455, 7.022977, 4.337676], [2.173317, 2.659648, 5.577962], [2.173317, 7.491403, 16.474916], [0.715793, 1.166593, 15.741548], [2.173317, 3.552315, 15.065503], [0.720387, 6.043435, 14.350866], [2.173317, -0.264297, 13.682868], [0.720531, 2.149417, 13.003087], [2.173317, 4.58693, 12.320517], [0.722216, 7.002568, 11.620205], [2.173317, 0.715058, 10.943103], [0.7205, 3.157161, 10.285081], [2.173317, 5.568341, 9.552191], [0.72264, 7.971977, 8.872904], [2.173317, 1.721862, 8.255159], [0.720085, 4.161498, 7.507365], [2.173317, 6.517267, 6.753275], [0.722268, 0.301663, 6.189108], [3.610596, 5.107521, 16.952614], [5.10202, 1.041582, 18.159936], [3.613262, 3.271411, 18.9191], [5.051795, 5.784299, 19.357696], [3.637291, -0.568567, 20.059511], [5.065504, 1.81476, 20.918878], [3.607658, 4.304345, 21.536492], [5.076624, 6.713677, 22.125195], [3.634944, 1.255522, 0.388158], [5.078147, 3.682892, 1.053503], [3.624416, 6.143141, 1.653334], [5.077597, 8.545329, 2.428092], [3.623786, 2.201104, 3.159745], [5.075375, 4.675474, 3.730787], [3.623179, 7.022977, 4.337676], [5.077803, 2.65661, 5.576224], [5.104827, 7.448967, 16.609428], [3.630841, 1.166593, 15.741548], [5.067034, 3.557807, 15.05455], [3.626247, 6.043435, 14.350866], [5.076909, -0.288876, 13.709235], [3.626103, 2.149417, 13.003087], [5.080676, 4.594331, 12.329014], [3.624418, 7.002568, 11.620205], [5.076997, 0.707042, 10.95203], [3.626134, 3.157161, 10.285081], [5.077491, 5.57076, 9.558775], [3.623994, 7.971977, 8.872904], [5.076542, 1.722079, 8.256862], [3.626549, 4.161498, 7.507365], [5.076258, 6.520918, 6.755502], [3.624366, 0.301663, 6.189108], [6.527115, 4.885442, 17.095813], [7.95221, 1.041582, 18.159936], [6.527115, 3.205946, 19.083988], [8.002435, 5.784299, 19.357696], [6.527115, -0.593674, 20.05911], [7.988726, 1.81476, 20.918878], [6.527115, 4.291073, 21.475792], [7.977606, 6.713677, 22.125195], [6.527115, 1.249119, 0.388062], [7.976083, 3.682892, 1.053503], [6.527115, 6.132872, 1.621725], [7.976633, 8.545329, 2.428092], [6.527115, 2.199627, 3.161037], [7.978855, 4.675474, 3.730787], [6.527115, 7.013651, 4.331272], [7.976427, 2.65661, 5.576224], [7.949403, 7.448967, 16.609428], [6.527115, 1.154214, 15.712994], [7.987196, 3.557807, 15.05455], [6.527115, 6.01333, 14.468375], [7.977321, -0.288876, 13.709235], [6.527115, 2.148027, 13.002184], [7.973554, 4.594331, 12.329014], [6.527115, 6.993067, 11.659596], [7.977233, 0.707042, 10.95203], [6.527115, 3.155776, 10.287857], [7.976739, 5.57076, 9.558775], [6.527115, 7.967851, 8.88733], [7.977688, 1.722079, 8.256862], [6.527115, 4.160525, 7.50962], [7.977972, 6.520918, 6.755502], [6.527115, 0.294257, 6.193138]]}}, {"cell": "clean Σ5(100) twist boundary", "dft_version": "0.2.0", "k_mesh": [4, 4, 2], "energy_eV": -760389.0121489483, "stress_GPa": [[1.06, -0.0286, 0.0035], [-0.0286, 1.1029, 0.0017], [0.0035, 0.0017, 0.3469]], "total_site_moment_bohr_magnetons": 0.0, "start_made_by": "relaxation in the learned potential PET-OMat", "start_angstrom": {"symbols": ["Ag", "Ag", "Ag", "Ag", "Ag", "Ag", "Ag", "Ag", "Ag", "Ag", "Ag", "Ag", "Ag", "Ag", "Ag", "Ag", "Ag", "Ag", "Ag", "Ag", "Ag", "Ag", "Ag", "Ag", "Ag", "Ag", "Ag", "Ag", "Ag", "Ag", "Ag", "Ag", "Ag", "Ag", "Ag", "Ag", "Ag", "Ag", "Ag", "Ag", "Ag", "Ag", "Ag", "Ag", "Ag", "Ag", "Ag", "Ag", "Ag", "Ag", "Ag", "Ag", "Ag", "Ag", "Ag", "Ag", "Ag", "Ag", "Ag", "Ag", "Ag", "Ag", "Ag", "Ag", "Ag", "Ag", "Ag", "Ag", "Ag", "Ag", "Ag", "Ag", "Ag", "Ag", "Ag", "Ag", "Ag", "Ag", "Ag", "Ag", "Ag", "Ag", "Ag", "Ag", "Ag", "Ag", "Ag", "Ag", "Ag", "Ag", "Ag", "Ag", "Ag", "Ag", "Ag", "Ag", "Ag", "Ag", "Ag", "Ag"], "cell": [[8.707596, -2.902532, 0.0], [2.902532, 8.707596, 0.0], [2.322026, 1.161013, 21.199068]], "positions": [[11.021211, 4.079211, 16.88076], [5.206446, 4.1582, 17.155065], [5.296016, 6.994522, 17.153913], [2.237293, 1.16633, 17.154943], [11.03289, 1.100667, 17.155405], [12.455213, 5.500447, 19.139728], [6.668747, 5.534104, 19.210138], [9.589259, 2.657854, 19.149111], [3.795747, 2.606174, 19.139265], [3.732892, 5.552141, 19.139755], [-0.008127, 0.016319, 0.010571], [8.709951, 0.014754, 0.010355], [8.705249, 2.922838, 0.026208], [5.210651, 4.075877, 21.194002], [2.883923, 5.822948, 0.010787], [1.460686, 1.498269, 2.080482], [10.183007, 1.446574, 2.080454], [10.120153, 4.392542, 2.080945], [4.32664, 4.340861, 2.071099], [7.247153, 1.464612, 2.010072], [2.894688, 2.919504, 4.33945], [2.883009, 5.898048, 4.064805], [11.678606, 5.832385, 4.065267], [8.619883, 0.004194, 4.066297], [8.709453, 2.840515, 4.065145], [4.288993, 7.327638, 14.664679], [9.570921, -0.274099, 14.938984], [9.044216, 3.734495, 14.664339], [11.366513, 2.102775, 14.664801], [4.868726, 3.152712, 14.665831], [9.279566, 1.719918, 12.680479], [2.859581, 2.92118, 12.670633], [11.018485, 4.080808, 12.609606], [4.670999, 5.236505, 12.680016], [12.765568, 6.440314, 12.679989], [11.311748, 2.048092, 10.610105], [4.931215, 3.218429, 10.609889], [4.352328, 7.274881, 10.625742], [9.563571, -0.276166, 10.594468], [8.984685, 3.780286, 10.610321], [4.636334, 5.278797, 8.539731], [1.150331, 0.558401, 8.540221], [9.2449, 1.762211, 8.540194], [2.897414, 2.917907, 8.610604], [11.056318, 4.077535, 8.549577], [9.626907, -0.328923, 6.555531], [9.047174, 3.846004, 6.554378], [2.549387, 4.89594, 6.555409], [4.871683, 3.26422, 6.555871], [4.344979, 7.272814, 6.281226], [5.216147, 1.176679, 16.88076], [11.01151, 7.060732, 17.155065], [8.198548, 1.189458, 17.153913], [8.042357, 4.068862, 17.154943], [8.130358, 6.905731, 17.155405], [6.650149, 2.597915, 19.139728], [9.571279, -0.27096, 19.210138], [6.686728, 8.462918, 19.149111], [9.600811, 5.508705, 19.139265], [6.635424, -0.252923, 19.139755], [5.796937, 2.918851, 0.010571], [5.807419, 5.819818, 0.010355], [2.900185, 0.020306, 0.026208], [11.015715, 6.978409, 21.194002], [5.786455, 0.017884, 0.010787], [7.26575, 4.400801, 2.080482], [7.280476, 7.251638, 2.080454], [4.315089, 1.49001, 2.080945], [7.229172, -1.464203, 2.071099], [4.344621, 7.269675, 2.010072], [8.699752, 5.822036, 4.33945], [5.785541, 0.092984, 4.064805], [5.873543, 2.929853, 4.065267], [5.717351, 5.809258, 4.066297], [2.904389, -0.062016, 4.065145], [7.191525, 1.522574, 14.664679], [6.668389, 5.530965, 14.938984], [3.239152, 0.831964, 14.664339], [8.463981, 7.907839, 14.664801], [10.673789, 6.055243, 14.665831], [6.377034, 7.524982, 12.680479], [8.664645, 5.823712, 12.670633], [5.213421, 1.178276, 12.609606], [7.573531, -0.568559, 12.680016], [6.960504, 3.537782, 12.679989], [5.506684, -0.85444, 10.610105], [10.736278, 6.120961, 10.609889], [7.25486, 1.469817, 10.625742], [6.661039, 5.528898, 10.594468], [3.179621, 0.877754, 10.610321], [7.538866, -0.526266, 8.539731], [6.955395, 3.460933, 8.540221], [6.342368, 7.567275, 8.540194], [8.702478, 5.820439, 8.610604], [5.251254, 1.175003, 8.549577], [6.724375, 5.476141, 6.555531], [3.24211, 0.943472, 6.554378], [5.451919, -0.909124, 6.555409], [10.676747, 6.166752, 6.555871], [7.247511, 1.46775, 6.281226]]}, "relaxed_by_dft_angstrom": {"symbols": ["Ag", "Ag", "Ag", "Ag", "Ag", "Ag", "Ag", "Ag", "Ag", "Ag", "Ag", "Ag", "Ag", "Ag", "Ag", "Ag", "Ag", "Ag", "Ag", "Ag", "Ag", "Ag", "Ag", "Ag", "Ag", "Ag", "Ag", "Ag", "Ag", "Ag", "Ag", "Ag", "Ag", "Ag", "Ag", "Ag", "Ag", "Ag", "Ag", "Ag", "Ag", "Ag", "Ag", "Ag", "Ag", "Ag", "Ag", "Ag", "Ag", "Ag", "Ag", "Ag", "Ag", "Ag", "Ag", "Ag", "Ag", "Ag", "Ag", "Ag", "Ag", "Ag", "Ag", "Ag", "Ag", "Ag", "Ag", "Ag", "Ag", "Ag", "Ag", "Ag", "Ag", "Ag", "Ag", "Ag", "Ag", "Ag", "Ag", "Ag", "Ag", "Ag", "Ag", "Ag", "Ag", "Ag", "Ag", "Ag", "Ag", "Ag", "Ag", "Ag", "Ag", "Ag", "Ag", "Ag", "Ag", "Ag", "Ag", "Ag"], "cell": [[8.707596, -2.902532, 0.0], [2.902532, 8.707596, 0.0], [2.322026, 1.161013, 21.199068]], "positions": [[11.021211, 4.079211, 16.88076], [5.206446, 4.1582, 17.155065], [5.296016, 6.994522, 17.153913], [2.237293, 1.16633, 17.154943], [11.03289, 1.100667, 17.155405], [12.455213, 5.500447, 19.139728], [6.668747, 5.534104, 19.210138], [9.58926, 2.657854, 19.149111], [3.795747, 2.606173, 19.139265], [3.732892, 5.552141, 19.139755], [-0.008127, 0.016319, 0.010571], [8.709951, 0.014754, 0.010355], [8.705249, 2.922838, 0.026208], [5.210651, 4.075877, 21.194002], [2.883923, 5.822948, 0.010787], [1.460686, 1.498269, 2.080482], [10.183007, 1.446574, 2.080455], [10.120153, 4.392542, 2.080945], [4.32664, 4.340861, 2.071099], [7.247153, 1.464611, 2.010072], [2.894688, 2.919504, 4.33945], [2.883009, 5.898048, 4.064805], [11.678607, 5.832385, 4.065267], [8.619883, 0.004194, 4.066297], [8.709453, 2.840515, 4.065145], [4.288993, 7.327638, 14.664679], [9.570921, -0.274099, 14.938984], [9.044217, 3.734495, 14.664339], [11.366513, 2.102775, 14.664801], [4.868726, 3.152711, 14.665831], [9.279566, 1.719918, 12.680479], [2.859581, 2.92118, 12.670633], [11.018485, 4.080808, 12.609606], [4.670999, 5.236505, 12.680016], [12.765568, 6.440314, 12.679989], [11.311748, 2.048092, 10.610105], [4.931215, 3.218429, 10.609889], [4.352328, 7.274881, 10.625742], [9.563571, -0.276166, 10.594468], [8.984685, 3.780286, 10.610321], [4.636334, 5.278797, 8.539731], [1.150331, 0.558401, 8.540221], [9.2449, 1.762211, 8.540194], [2.897414, 2.917907, 8.610604], [11.056318, 4.077535, 8.549577], [9.626907, -0.328923, 6.555531], [9.047174, 3.846004, 6.554379], [2.549387, 4.89594, 6.555409], [4.871683, 3.26422, 6.555871], [4.344979, 7.272814, 6.281226], [5.216147, 1.176679, 16.88076], [11.01151, 7.060732, 17.155065], [8.198548, 1.189458, 17.153913], [8.042357, 4.068862, 17.154943], [8.130358, 6.905731, 17.155405], [6.650149, 2.597915, 19.139728], [9.571279, -0.27096, 19.210138], [6.686728, 8.462918, 19.149111], [9.600811, 5.508705, 19.139265], [6.635424, -0.252923, 19.139755], [5.796937, 2.918851, 0.010571], [5.807419, 5.819818, 0.010355], [2.900185, 0.020306, 0.026208], [11.015715, 6.978409, 21.194002], [5.786455, 0.017884, 0.010787], [7.26575, 4.400801, 2.080482], [7.280475, 7.251638, 2.080455], [4.315089, 1.49001, 2.080945], [7.229172, -1.464203, 2.071099], [4.344621, 7.269675, 2.010072], [8.699752, 5.822036, 4.33945], [5.785541, 0.092984, 4.064805], [5.873543, 2.929853, 4.065267], [5.717351, 5.809258, 4.066297], [2.904389, -0.062017, 4.065145], [7.191525, 1.522574, 14.664679], [6.668389, 5.530965, 14.938984], [3.239153, 0.831963, 14.664339], [8.463981, 7.907839, 14.664801], [10.67379, 6.055243, 14.665831], [6.377034, 7.524982, 12.680479], [8.664645, 5.823712, 12.670633], [5.213421, 1.178276, 12.609606], [7.573531, -0.568559, 12.680016], [6.960504, 3.537782, 12.679989], [5.506684, -0.85444, 10.610105], [10.736279, 6.120961, 10.609889], [7.25486, 1.469817, 10.625742], [6.661039, 5.528898, 10.594468], [3.179621, 0.877754, 10.610321], [7.538866, -0.526267, 8.539731], [6.955395, 3.460933, 8.540221], [6.342368, 7.567275, 8.540194], [8.702478, 5.820439, 8.610604], [5.251254, 1.175003, 8.549577], [6.724375, 5.476141, 6.555531], [3.24211, 0.943472, 6.554379], [5.451919, -0.909124, 6.555409], [10.676747, 6.166752, 6.555871], [7.247511, 1.46775, 6.281226]]}}, {"cell": "Σ5(100) twist boundary with one P", "site": "interstitial, 10 neighbours at 2.49–3.24 Å and the next at 4.25", "energy_from_the_grain_eV": -0.577, "k_mesh": [4, 4, 2], "energy_eV": -761148.0016487149, "stress_GPa": [[0.217, -0.0151, -0.098], [-0.0151, 0.2454, -0.3404], [-0.098, -0.3404, -0.389]], "total_site_moment_bohr_magnetons": 0.0, "start_made_by": "relaxation in the learned potential PET-OMat", "start_angstrom": {"symbols": ["Ag", "Ag", "Ag", "Ag", "Ag", "Ag", "Ag", "Ag", "Ag", "Ag", "Ag", "Ag", "Ag", "Ag", "Ag", "Ag", "Ag", "Ag", "Ag", "Ag", "Ag", "Ag", "Ag", "Ag", "Ag", "Ag", "Ag", "Ag", "Ag", "Ag", "Ag", "Ag", "Ag", "Ag", "Ag", "Ag", "Ag", "Ag", "Ag", "Ag", "Ag", "Ag", "Ag", "Ag", "Ag", "Ag", "Ag", "Ag", "Ag", "Ag", "Ag", "Ag", "Ag", "Ag", "Ag", "Ag", "Ag", "Ag", "Ag", "Ag", "Ag", "Ag", "Ag", "Ag", "Ag", "Ag", "Ag", "Ag", "Ag", "Ag", "Ag", "Ag", "Ag", "Ag", "Ag", "Ag", "Ag", "Ag", "Ag", "Ag", "Ag", "Ag", "Ag", "Ag", "Ag", "Ag", "Ag", "Ag", "Ag", "Ag", "Ag", "Ag", "Ag", "Ag", "Ag", "Ag", "Ag", "Ag", "Ag", "Ag", "P"], "cell": [[8.707596, -2.902532, 0.0], [2.902532, 8.707596, 0.0], [2.322026, 1.161013, 21.199068]], "positions": [[10.997531, 4.185147, 17.003894], [5.261044, 4.29243, 17.129749], [5.362151, 7.147763, 17.164454], [2.540314, 1.538468, 17.26679], [11.127186, 1.393819, 17.254698], [12.526806, 5.761594, 19.150115], [6.705437, 5.736069, 19.232072], [9.641484, 2.898479, 19.205819], [3.912144, 2.858807, 19.238652], [3.827713, 5.781669, 19.208263], [0.047412, 0.246494, 0.027613], [8.766671, 0.239097, 0.046881], [8.776342, 3.153347, 0.052029], [5.297292, 4.295536, 21.255274], [2.948203, 6.048126, 0.038751], [1.50937, 1.698529, 2.082722], [10.256274, 1.660887, 2.086199], [10.204713, 4.610576, 2.109284], [4.392769, 4.554205, 2.124317], [7.290279, 1.672389, 2.039443], [2.939785, 3.026874, 4.306788], [2.91575, 6.066052, 4.127811], [11.763428, 6.066413, 4.140839], [8.700344, 0.247485, 4.062253], [8.764369, 3.043944, 4.024459], [4.308496, 6.848638, 14.569317], [9.495094, -0.354265, 14.828277], [8.942617, 3.386366, 14.756386], [11.271477, 1.807171, 14.584191], [4.840509, 3.007515, 14.705206], [9.184711, 1.49747, 12.639715], [2.802167, 2.674516, 12.621716], [10.915937, 3.851832, 12.617171], [4.618174, 4.962171, 12.604752], [12.675495, 6.181518, 12.681035], [11.236794, 1.828603, 10.594735], [4.862982, 2.993865, 10.566519], [4.27359, 7.050873, 10.620649], [9.486072, -0.508377, 10.592866], [8.915503, 3.555003, 10.579386], [4.571101, 5.071817, 8.515096], [1.074532, 0.360334, 8.549843], [9.191188, 1.528823, 8.530678], [2.807431, 2.72745, 8.594021], [10.99804, 3.864231, 8.560496], [9.563533, -0.570812, 6.490377], [8.980133, 3.645077, 6.614019], [2.485875, 4.74138, 6.516212], [4.789618, 3.01967, 6.575327], [4.324367, 7.155514, 6.331212], [5.381137, 1.322888, 16.969285], [10.928668, 7.393844, 17.13359], [8.322201, 1.530228, 17.081513], [8.125345, 4.373186, 17.182193], [8.141895, 7.169343, 17.241381], [6.747697, 2.833307, 19.170294], [9.618706, -0.02763, 19.214336], [6.753383, 8.670648, 19.231055], [9.663288, 5.761996, 19.19617], [6.723391, -0.000698, 19.191197], [5.858543, 3.146243, 0.04633], [5.865711, 6.032445, 0.05063], [2.981259, 0.235077, 0.078335], [11.092264, 7.203775, 21.220193], [5.861931, 0.242017, 0.048329], [7.321639, 4.602957, 2.089191], [7.358377, 7.456643, 2.085306], [4.405721, 1.706322, 2.127016], [7.294718, -1.256262, 2.119366], [4.378632, 7.47358, 2.040038], [8.749232, 5.926818, 4.309379], [5.822341, 0.255079, 4.127121], [5.96047, 3.164204, 4.145582], [5.797938, 6.054452, 4.066184], [2.958213, 0.140775, 4.020377], [7.08359, 1.224394, 14.654231], [6.711266, 5.313323, 14.864624], [3.207781, 0.662489, 14.674945], [8.32474, 7.684943, 14.597249], [10.420505, 5.831003, 14.692223], [6.313421, 7.32051, 12.615893], [8.586019, 5.562164, 12.639114], [5.127503, 0.991264, 12.601673], [7.479088, -0.809395, 12.643821], [6.904303, 3.283847, 12.663953], [5.441009, -1.065829, 10.593341], [10.659206, 5.895168, 10.603772], [7.181745, 1.246281, 10.602913], [6.599007, 5.303526, 10.569066], [3.102646, 0.657606, 10.587263], [7.478623, -0.737315, 8.510206], [6.886178, 3.261541, 8.533373], [6.284436, 7.339628, 8.530214], [8.625273, 5.635293, 8.596869], [5.190025, 0.956367, 8.557114], [6.660299, 5.238259, 6.495659], [3.170803, 0.740436, 6.612051], [5.387981, -1.065325, 6.516125], [10.599769, 5.92169, 6.572938], [7.22942, 1.348905, 6.328112], [12.609194, 5.968699, 15.920006]]}, "relaxed_by_dft_angstrom": {"symbols": ["Ag", "Ag", "Ag", "Ag", "Ag", "Ag", "Ag", "Ag", "Ag", "Ag", "Ag", "Ag", "Ag", "Ag", "Ag", "Ag", "Ag", "Ag", "Ag", "Ag", "Ag", "Ag", "Ag", "Ag", "Ag", "Ag", "Ag", "Ag", "Ag", "Ag", "Ag", "Ag", "Ag", "Ag", "Ag", "Ag", "Ag", "Ag", "Ag", "Ag", "Ag", "Ag", "Ag", "Ag", "Ag", "Ag", "Ag", "Ag", "Ag", "Ag", "Ag", "Ag", "Ag", "Ag", "Ag", "Ag", "Ag", "Ag", "Ag", "Ag", "Ag", "Ag", "Ag", "Ag", "Ag", "Ag", "Ag", "Ag", "Ag", "Ag", "Ag", "Ag", "Ag", "Ag", "Ag", "Ag", "Ag", "Ag", "Ag", "Ag", "Ag", "Ag", "Ag", "Ag", "Ag", "Ag", "Ag", "Ag", "Ag", "Ag", "Ag", "Ag", "Ag", "Ag", "Ag", "Ag", "Ag", "Ag", "Ag", "Ag", "P"], "cell": [[8.707596, -2.902532, 0.0], [2.902532, 8.707596, 0.0], [2.322026, 1.161013, 21.199068]], "positions": [[10.987095, 4.18148, 17.006342], [5.262756, 4.282196, 17.130844], [5.365976, 7.128882, 17.165556], [2.571487, 1.547682, 17.262773], [11.128803, 1.396586, 17.247018], [12.52936, 5.769195, 19.135713], [6.706048, 5.737486, 19.24158], [9.64238, 2.89444, 19.211701], [3.909582, 2.863187, 19.250424], [3.82578, 5.784041, 19.207023], [0.045157, 0.245773, 0.029245], [8.765134, 0.236008, 0.049437], [8.777852, 3.155178, 0.050665], [5.295033, 4.29507, 21.261469], [2.942589, 6.048353, 0.040696], [1.510431, 1.694727, 2.081491], [10.251905, 1.658648, 2.089281], [10.204537, 4.60953, 2.11442], [4.393069, 4.557277, 2.121403], [7.292797, 1.674731, 2.036076], [2.944118, 3.026093, 4.308649], [2.916814, 6.057738, 4.127295], [11.762444, 6.066169, 4.140357], [8.702014, 0.246787, 4.063189], [8.763403, 3.045869, 4.028632], [4.321586, 6.829345, 14.577394], [9.492454, -0.334303, 14.837005], [8.93827, 3.379555, 14.757694], [11.27148, 1.806866, 14.587039], [4.84357, 3.014443, 14.704127], [9.185157, 1.498466, 12.634953], [2.796769, 2.673508, 12.621279], [10.919544, 3.856147, 12.620785], [4.613187, 4.963701, 12.59504], [12.670915, 6.175702, 12.69416], [11.233551, 1.829901, 10.591442], [4.860533, 2.995896, 10.56321], [4.274889, 7.053161, 10.61665], [9.482759, -0.511492, 10.59308], [8.916502, 3.551822, 10.578268], [4.568385, 5.070565, 8.516614], [1.076465, 0.360531, 8.546542], [9.192374, 1.525883, 8.530746], [2.80698, 2.725201, 8.594052], [10.996511, 3.86633, 8.558986], [9.560167, -0.567574, 6.490395], [8.977829, 3.640886, 6.613349], [2.490466, 4.743297, 6.518046], [4.793896, 3.019536, 6.573334], [4.328233, 7.151152, 6.328272], [5.39696, 1.328259, 16.970486], [10.903503, 7.413789, 17.120986], [8.322691, 1.54126, 17.077195], [8.12741, 4.379989, 17.181233], [8.135762, 7.177665, 17.240405], [6.748434, 2.836393, 19.174996], [9.616932, -0.03382, 19.203594], [6.750373, 8.669954, 19.235199], [9.667282, 5.762033, 19.190377], [6.723297, -0.000112, 19.200751], [5.858625, 3.148423, 0.047737], [5.867942, 6.031481, 0.053045], [2.984325, 0.233539, 0.081041], [11.094425, 7.202999, 21.222518], [5.863271, 0.24151, 0.048812], [7.322457, 4.600497, 2.089254], [7.357925, 7.45352, 2.08629], [4.409155, 1.706126, 2.124801], [7.294828, -1.254637, 2.122662], [4.379144, 7.472863, 2.038637], [8.749587, 5.927605, 4.314605], [5.824585, 0.249798, 4.125575], [5.957476, 3.162187, 4.143408], [5.800081, 6.050281, 4.066927], [2.962258, 0.141462, 4.019431], [7.078734, 1.223399, 14.656726], [6.72073, 5.302195, 14.866628], [3.220952, 0.679189, 14.66955], [8.316727, 7.682822, 14.602339], [10.390825, 5.825475, 14.702116], [6.310193, 7.320795, 12.617239], [8.586021, 5.563845, 12.627873], [5.130585, 0.988593, 12.592477], [7.482687, -0.81184, 12.65218], [6.902306, 3.282567, 12.658513], [5.441451, -1.066617, 10.590348], [10.660219, 5.896153, 10.602465], [7.181519, 1.244015, 10.600036], [6.599208, 5.3025, 10.566382], [3.10056, 0.656663, 10.587697], [7.475466, -0.737276, 8.504999], [6.887364, 3.25949, 8.535373], [6.286554, 7.339801, 8.527595], [8.626799, 5.632492, 8.598413], [5.18572, 0.958209, 8.558641], [6.657359, 5.240696, 6.499358], [3.171687, 0.740521, 6.605847], [5.390317, -1.06017, 6.515275], [10.601347, 5.921372, 6.570359], [7.229068, 1.345179, 6.325018], [12.604615, 5.976507, 15.922358]]}}, {"cell": "Σ5(100) twist boundary with one P", "site": "in place of one Ag, 0.4 Å from site 1, with like sites only 2.71 Å apart, 9 neighbours at 2.58–2.84 Å and the next at 3.63", "energy_from_the_grain_eV": -0.415, "k_mesh": [4, 4, 2], "energy_eV": -753543.9265919535, "stress_GPa": [[1.2823, 0.0034, 0.1023], [0.0034, 1.3252, 0.2811], [0.1023, 0.2811, 0.4407]], "total_site_moment_bohr_magnetons": 0.0, "start_made_by": "relaxation in the learned potential PET-OMat", "start_angstrom": {"symbols": ["Ag", "Ag", "Ag", "Ag", "Ag", "Ag", "Ag", "Ag", "Ag", "Ag", "Ag", "Ag", "Ag", "Ag", "Ag", "Ag", "Ag", "Ag", "Ag", "Ag", "Ag", "Ag", "Ag", "Ag", "P", "Ag", "Ag", "Ag", "Ag", "Ag", "Ag", "Ag", "Ag", "Ag", "Ag", "Ag", "Ag", "Ag", "Ag", "Ag", "Ag", "Ag", "Ag", "Ag", "Ag", "Ag", "Ag", "Ag", "Ag", "Ag", "Ag", "Ag", "Ag", "Ag", "Ag", "Ag", "Ag", "Ag", "Ag", "Ag", "Ag", "Ag", "Ag", "Ag", "Ag", "Ag", "Ag", "Ag", "Ag", "Ag", "Ag", "Ag", "Ag", "Ag", "Ag", "Ag", "Ag", "Ag", "Ag", "Ag", "Ag", "Ag", "Ag", "Ag", "Ag", "Ag", "Ag", "Ag", "Ag", "Ag", "Ag", "Ag", "Ag", "Ag", "Ag", "Ag", "Ag", "Ag", "Ag", "Ag"], "cell": [[8.707596, -2.902532, 0.0], [2.902532, 8.707596, 0.0], [2.322026, 1.161013, 21.199068]], "positions": [[11.055927, 4.175861, 16.924147], [5.215973, 4.304877, 17.116956], [5.349964, 7.199624, 17.119605], [2.297691, 1.37651, 17.179196], [11.057633, 1.280384, 17.213441], [12.498446, 5.692747, 19.132767], [6.686388, 5.709927, 19.21056], [9.617393, 2.840209, 19.171795], [3.842081, 2.793613, 19.173406], [3.794927, 5.738485, 19.146334], [0.028757, 0.218197, 0.036158], [8.750016, 0.214567, 0.018528], [8.753535, 3.123717, 0.008103], [5.255101, 4.277073, 21.2327], [2.93644, 6.021509, 0.019619], [1.50711, 1.719624, 2.090778], [10.25089, 1.676771, 2.082288], [10.19184, 4.641302, 2.08936], [4.373033, 4.525804, 2.139529], [7.269746, 1.668067, 2.0247], [3.019325, 2.997533, 4.317069], [2.817213, 6.139974, 4.174439], [11.762986, 6.196747, 4.154566], [8.723576, 0.421425, 4.110467], [8.786795, 3.131646, 3.758914], [4.240032, 7.120632, 14.650752], [9.564786, -0.369089, 14.912017], [9.003807, 3.530885, 14.733783], [11.329312, 1.931892, 14.627056], [4.840568, 3.020129, 14.699405], [9.235558, 1.553664, 12.672784], [2.828807, 2.73121, 12.677595], [10.962075, 3.918896, 12.620818], [4.635972, 5.05474, 12.662336], [12.726099, 6.258509, 12.692073], [11.261698, 1.864604, 10.608894], [4.89084, 3.039269, 10.59979], [4.294016, 7.079844, 10.613465], [9.516593, -0.465402, 10.596308], [8.939767, 3.587064, 10.606116], [4.5956, 5.087592, 8.531149], [1.091296, 0.357821, 8.556457], [9.205735, 1.558899, 8.498899], [2.827139, 2.738251, 8.61104], [10.960577, 3.850589, 8.509462], [9.573184, -0.597808, 6.482851], [8.973613, 3.544945, 6.276276], [2.544741, 4.703174, 6.530951], [4.830922, 3.01674, 6.591657], [4.330423, 7.173299, 6.342403], [5.250449, 1.270179, 16.919426], [11.02455, 7.212114, 17.119858], [8.247306, 1.395934, 17.12173], [8.096481, 4.279337, 17.181564], [8.157804, 7.086893, 17.211496], [6.681827, 2.786288, 19.139989], [9.590909, -0.092022, 19.212596], [6.721487, 8.644052, 19.179482], [9.644815, 5.70466, 19.168262], [6.693066, -0.060759, 19.154089], [5.826549, 3.117357, 0.017786], [5.843392, 6.009406, 0.039641], [2.943793, 0.21208, 0.050796], [11.064113, 7.187183, 21.212222], [5.833737, 0.224157, 0.032936], [7.287904, 4.605276, 2.074846], [7.328442, 7.449236, 2.084469], [4.397107, 1.686306, 2.117511], [7.29471, -1.221809, 2.125781], [4.351678, 7.465824, 2.049719], [8.712305, 5.939322, 4.299457], [5.804623, 0.222418, 4.136192], [6.097722, 3.135788, 4.200242], [5.70785, 6.035021, 4.081789], [2.937288, 0.122168, 4.030085], [7.142835, 1.311255, 14.650052], [6.660788, 5.437432, 14.91283], [3.195999, 0.633733, 14.724147], [8.420461, 7.740166, 14.62336], [10.643681, 5.92589, 14.703627], [6.331102, 7.35998, 12.664531], [8.633415, 5.629211, 12.686183], [5.161151, 1.016244, 12.609035], [7.536622, -0.75531, 12.660498], [6.925586, 3.357335, 12.698179], [5.469905, -1.061383, 10.608823], [10.681214, 5.916573, 10.593893], [7.217507, 1.283096, 10.618435], [6.627675, 5.334614, 10.596612], [3.130307, 0.6906, 10.61113], [7.498296, -0.753059, 8.533754], [6.937161, 3.27877, 8.525239], [6.315142, 7.35106, 8.551786], [8.640718, 5.581315, 8.556708], [5.205578, 0.970757, 8.597976], [6.671444, 5.251188, 6.500195], [3.204686, 0.745889, 6.623431], [5.399616, -1.084713, 6.535107], [10.591328, 5.885688, 6.567416], [7.170009, 1.252706, 6.422812]]}, "relaxed_by_dft_angstrom": {"symbols": ["Ag", "Ag", "Ag", "Ag", "Ag", "Ag", "Ag", "Ag", "Ag", "Ag", "Ag", "Ag", "Ag", "Ag", "Ag", "Ag", "Ag", "Ag", "Ag", "Ag", "Ag", "Ag", "Ag", "Ag", "P", "Ag", "Ag", "Ag", "Ag", "Ag", "Ag", "Ag", "Ag", "Ag", "Ag", "Ag", "Ag", "Ag", "Ag", "Ag", "Ag", "Ag", "Ag", "Ag", "Ag", "Ag", "Ag", "Ag", "Ag", "Ag", "Ag", "Ag", "Ag", "Ag", "Ag", "Ag", "Ag", "Ag", "Ag", "Ag", "Ag", "Ag", "Ag", "Ag", "Ag", "Ag", "Ag", "Ag", "Ag", "Ag", "Ag", "Ag", "Ag", "Ag", "Ag", "Ag", "Ag", "Ag", "Ag", "Ag", "Ag", "Ag", "Ag", "Ag", "Ag", "Ag", "Ag", "Ag", "Ag", "Ag", "Ag", "Ag", "Ag", "Ag", "Ag", "Ag", "Ag", "Ag", "Ag", "Ag"], "cell": [[8.707596, -2.902532, 0.0], [2.902532, 8.707596, 0.0], [2.322026, 1.161013, 21.199068]], "positions": [[11.059746, 4.177731, 16.9188], [5.214375, 4.295301, 17.11324], [5.350346, 7.200184, 17.111858], [2.304297, 1.374859, 17.177269], [11.057791, 1.279971, 17.204785], [12.501612, 5.693862, 19.122317], [6.684454, 5.711546, 19.203023], [9.617285, 2.839931, 19.165585], [3.83408, 2.790191, 19.172079], [3.796785, 5.735269, 19.13457], [0.02701, 0.217301, 0.026655], [8.749809, 0.217618, 0.019072], [8.755561, 3.122882, -0.005108], [5.254683, 4.277024, 21.224892], [2.931789, 6.020037, 0.016985], [1.514912, 1.72106, 2.086592], [10.250662, 1.678047, 2.081223], [10.191303, 4.641712, 2.085636], [4.371785, 4.525047, 2.137105], [7.277954, 1.67292, 2.021784], [3.023794, 2.993768, 4.323142], [2.825059, 6.137426, 4.174477], [11.764613, 6.193184, 4.155608], [8.724604, 0.407564, 4.106384], [8.793294, 3.140133, 3.782042], [4.240549, 7.125704, 14.649391], [9.572192, -0.368777, 14.918666], [8.999288, 3.533664, 14.729714], [11.329538, 1.932067, 14.626006], [4.837218, 3.018481, 14.699657], [9.236419, 1.550758, 12.674857], [2.831573, 2.729598, 12.675242], [10.961881, 3.919522, 12.616732], [4.636677, 5.056429, 12.665883], [12.723239, 6.259885, 12.693979], [11.264095, 1.863233, 10.614386], [4.890441, 3.038739, 10.604283], [4.292834, 7.08161, 10.616968], [9.515174, -0.464018, 10.603697], [8.938962, 3.584736, 10.609542], [4.596397, 5.08519, 8.540398], [1.091558, 0.360985, 8.56189], [9.207089, 1.556348, 8.503936], [2.827083, 2.735838, 8.61787], [10.963908, 3.854024, 8.517127], [9.571292, -0.589701, 6.485608], [8.965697, 3.540155, 6.322703], [2.550752, 4.707742, 6.535867], [4.834551, 3.019664, 6.589752], [4.330119, 7.169624, 6.344547], [5.252211, 1.27344, 16.918242], [11.026563, 7.214111, 17.115281], [8.241409, 1.402894, 17.119692], [8.098906, 4.282212, 17.176469], [8.161075, 7.095762, 17.209425], [6.677549, 2.793322, 19.136578], [9.58971, -0.089329, 19.20544], [6.726787, 8.639306, 19.177346], [9.643297, 5.707891, 19.15817], [6.698827, -0.053864, 19.152026], [5.828885, 3.12009, 0.012545], [5.843651, 6.009246, 0.03134], [2.945609, 0.212928, 0.045577], [11.06592, 7.184132, 21.207058], [5.835864, 0.226006, 0.028378], [7.288336, 4.598652, 2.064009], [7.324926, 7.440563, 2.078786], [4.405808, 1.683024, 2.114205], [7.296146, -1.224114, 2.124625], [4.347386, 7.470876, 2.042681], [8.705141, 5.932091, 4.306588], [5.804583, 0.210874, 4.134004], [6.08695, 3.134347, 4.196673], [5.708949, 6.029922, 4.079844], [2.943535, 0.118119, 4.03283], [7.143918, 1.309178, 14.652204], [6.658339, 5.437786, 14.921496], [3.192133, 0.634828, 14.724842], [8.413368, 7.737322, 14.624273], [10.640167, 5.930512, 14.706762], [6.330295, 7.360749, 12.663762], [8.631189, 5.628793, 12.684958], [5.160735, 1.012853, 12.607292], [7.531473, -0.752455, 12.663895], [6.92103, 3.353413, 12.699383], [5.471768, -1.061606, 10.610446], [10.680243, 5.921721, 10.599836], [7.2175, 1.282979, 10.622594], [6.625387, 5.334913, 10.602897], [3.129497, 0.687491, 10.6131], [7.498886, -0.751962, 8.537631], [6.935133, 3.278941, 8.530023], [6.315473, 7.353905, 8.558247], [8.639164, 5.585158, 8.565597], [5.203637, 0.973168, 8.602478], [6.665192, 5.258123, 6.505813], [3.202096, 0.746442, 6.622213], [5.398359, -1.084294, 6.534838], [10.591967, 5.886175, 6.568304], [7.166977, 1.249287, 6.418072]]}}, {"cell": "Σ5(100) twist boundary with one P", "site": "in place of one Ag, with the grains slid, 8 neighbours at 2.48–2.88 Å and the next at 3.64", "energy_from_the_grain_eV": -0.278, "k_mesh": [4, 4, 2], "energy_eV": -753543.7899774965, "stress_GPa": [[0.8582, -0.0192, -0.0562], [-0.0192, 0.9223, -0.2056], [-0.0562, -0.2056, 0.347]], "total_site_moment_bohr_magnetons": 0.0, "start_made_by": "relaxation in the learned potential PET-OMat", "start_angstrom": {"symbols": ["Ag", "Ag", "Ag", "Ag", "Ag", "Ag", "Ag", "Ag", "Ag", "Ag", "Ag", "Ag", "Ag", "Ag", "Ag", "Ag", "Ag", "Ag", "Ag", "Ag", "Ag", "Ag", "Ag", "Ag", "Ag", "Ag", "Ag", "Ag", "Ag", "Ag", "Ag", "Ag", "Ag", "Ag", "Ag", "Ag", "Ag", "Ag", "Ag", "Ag", "Ag", "Ag", "Ag", "Ag", "Ag", "Ag", "Ag", "Ag", "Ag", "Ag", "P", "Ag", "Ag", "Ag", "Ag", "Ag", "Ag", "Ag", "Ag", "Ag", "Ag", "Ag", "Ag", "Ag", "Ag", "Ag", "Ag", "Ag", "Ag", "Ag", "Ag", "Ag", "Ag", "Ag", "Ag", "Ag", "Ag", "Ag", "Ag", "Ag", "Ag", "Ag", "Ag", "Ag", "Ag", "Ag", "Ag", "Ag", "Ag", "Ag", "Ag", "Ag", "Ag", "Ag", "Ag", "Ag", "Ag", "Ag", "Ag", "Ag"], "cell": [[8.707596, -2.902532, 0.0], [2.902532, 8.707596, 0.0], [2.322026, 1.161013, 21.199068]], "positions": [[11.612136, 4.592103, 17.196568], [5.952986, 4.219045, 17.145232], [5.779155, 7.173777, 16.888217], [2.736189, 1.918296, 17.107436], [11.877204, 1.797835, 17.056812], [13.165492, 5.944713, 19.154812], [7.27469, 5.915004, 19.1461], [10.230397, 3.01198, 19.167907], [4.388778, 3.048219, 19.177553], [4.445551, 5.964918, 19.171251], [0.635158, 0.412882, -0.014556], [9.332422, 0.421961, 0.037488], [9.347646, 3.323349, 0.023522], [5.85972, 4.464231, 21.213385], [3.557291, 6.239086, 0.004911], [2.053003, 1.825466, 2.098872], [10.784507, 1.860189, 2.014939], [10.804674, 4.787279, 2.081822], [5.010746, 4.748854, 2.074763], [7.858706, 1.887713, 2.106555], [3.449264, 3.311538, 4.063722], [3.529401, 6.122625, 4.061011], [12.21455, 6.161116, 4.345878], [9.308943, 0.46731, 4.094807], [9.411862, 3.331334, 4.09731], [3.74149, 6.764658, 14.712186], [8.988349, -0.603425, 14.670715], [8.333375, 3.403197, 14.715836], [10.616265, 1.665201, 14.651389], [4.334341, 2.910742, 14.896106], [8.614362, 1.395503, 12.669681], [2.303863, 2.507283, 12.685282], [10.406353, 3.726537, 12.688279], [4.002134, 4.811148, 12.670307], [12.126411, 6.00735, 12.709016], [10.689025, 1.669371, 10.646386], [4.309635, 2.826505, 10.613894], [3.722843, 6.886977, 10.6173], [8.957414, -0.639978, 10.634813], [8.382459, 3.424777, 10.619729], [3.994927, 4.8698, 8.556417], [0.543601, 0.245613, 8.627287], [8.710496, 1.386947, 8.565413], [2.288791, 2.592229, 8.549203], [10.408962, 3.680812, 8.557313], [8.912455, -0.670104, 6.545556], [8.328198, 3.47537, 6.579244], [2.024935, 4.63257, 6.300954], [4.376827, 2.778652, 6.547372], [3.796, 6.978128, 6.597543], [4.658788, 0.602766, 16.305344], [11.597176, 7.371818, 17.240122], [8.86205, 1.54207, 16.941938], [8.785448, 4.467895, 17.179765], [8.839465, 7.289608, 17.15745], [7.355762, 2.969359, 19.178263], [10.154006, 0.203692, 19.201977], [7.301233, 8.870939, 19.006725], [10.190648, 5.934151, 19.248309], [7.281351, 0.168934, 19.174351], [6.433943, 3.316685, 0.027593], [6.396639, 6.240851, -0.00828], [3.501687, 0.417076, 0.005081], [11.662708, 7.379068, 21.235164], [6.42737, 0.423263, 0.061666], [7.858984, 4.738956, 2.083367], [7.850865, 7.658621, 2.023325], [4.984317, 1.887327, 2.090612], [7.917767, -1.06608, 2.078817], [4.949528, 7.689632, 2.10046], [9.25374, 6.209944, 4.060738], [6.430543, 0.314528, 4.050867], [6.412399, 3.263313, 4.344397], [6.403858, 6.265932, 4.096958], [3.605273, 0.427049, 4.107717], [6.706082, 1.097411, 14.912977], [6.075135, 5.179629, 14.624633], [2.480197, 0.421393, 14.737976], [7.765539, 7.410076, 14.607512], [10.173517, 5.746322, 14.931813], [5.736671, 7.186264, 12.619569], [8.135028, 5.432903, 12.669961], [4.61926, 0.829498, 12.70089], [6.937572, -0.945076, 12.699885], [6.322662, 3.10439, 12.688422], [4.90628, -1.220273, 10.650656], [10.124137, 5.743407, 10.613019], [6.635947, 1.088729, 10.616712], [6.056015, 5.156693, 10.624348], [2.575747, 0.520608, 10.627877], [6.901884, -0.928465, 8.54886], [6.346791, 3.144172, 8.618432], [5.809739, 7.193023, 8.575371], [8.095608, 5.500519, 8.553787], [4.606047, 0.777212, 8.558744], [6.006988, 5.136888, 6.551629], [2.521086, 0.565974, 6.583297], [4.927236, -1.173453, 6.300994], [10.183249, 5.685751, 6.548873], [6.700162, 1.174667, 6.585394]]}, "relaxed_by_dft_angstrom": {"symbols": ["Ag", "Ag", "Ag", "Ag", "Ag", "Ag", "Ag", "Ag", "Ag", "Ag", "Ag", "Ag", "Ag", "Ag", "Ag", "Ag", "Ag", "Ag", "Ag", "Ag", "Ag", "Ag", "Ag", "Ag", "Ag", "Ag", "Ag", "Ag", "Ag", "Ag", "Ag", "Ag", "Ag", "Ag", "Ag", "Ag", "Ag", "Ag", "Ag", "Ag", "Ag", "Ag", "Ag", "Ag", "Ag", "Ag", "Ag", "Ag", "Ag", "Ag", "P", "Ag", "Ag", "Ag", "Ag", "Ag", "Ag", "Ag", "Ag", "Ag", "Ag", "Ag", "Ag", "Ag", "Ag", "Ag", "Ag", "Ag", "Ag", "Ag", "Ag", "Ag", "Ag", "Ag", "Ag", "Ag", "Ag", "Ag", "Ag", "Ag", "Ag", "Ag", "Ag", "Ag", "Ag", "Ag", "Ag", "Ag", "Ag", "Ag", "Ag", "Ag", "Ag", "Ag", "Ag", "Ag", "Ag", "Ag", "Ag", "Ag"], "cell": [[8.707596, -2.902532, 0.0], [2.902532, 8.707596, 0.0], [2.322026, 1.161013, 21.199068]], "positions": [[11.610402, 4.595542, 17.194679], [5.949932, 4.203323, 17.134499], [5.77503, 7.159669, 16.891186], [2.709237, 1.937154, 17.093943], [11.877215, 1.808202, 17.056936], [13.171366, 5.943417, 19.145325], [7.266719, 5.908695, 19.143839], [10.225252, 3.011746, 19.171854], [4.384902, 3.044475, 19.172657], [4.441047, 5.961692, 19.178664], [0.63592, 0.413881, -0.010855], [9.331428, 0.422261, 0.039411], [9.347294, 3.323978, 0.023905], [5.859241, 4.45817, 21.217511], [3.556568, 6.239599, 0.004254], [2.05563, 1.827537, 2.103209], [10.78728, 1.8636, 2.012125], [10.805024, 4.786159, 2.081678], [5.008561, 4.74533, 2.078929], [7.862215, 1.889683, 2.105786], [3.456703, 3.315337, 4.062987], [3.529234, 6.128811, 4.062468], [12.214756, 6.161216, 4.350308], [9.314133, 0.465413, 4.092634], [9.409422, 3.33441, 4.096989], [3.742224, 6.770849, 14.710945], [8.991592, -0.609505, 14.67239], [8.338885, 3.41106, 14.71417], [10.61635, 1.668883, 14.659257], [4.331163, 2.921391, 14.89028], [8.618658, 1.394612, 12.664245], [2.308348, 2.506677, 12.688171], [10.40463, 3.72541, 12.685813], [4.003933, 4.813934, 12.668145], [12.129425, 6.007664, 12.704879], [10.686332, 1.667405, 10.643218], [4.306934, 2.825957, 10.610349], [3.7234, 6.881444, 10.617409], [8.955667, -0.640808, 10.631867], [8.380265, 3.428878, 10.617934], [3.99377, 4.865688, 8.555001], [0.541849, 0.241232, 8.627854], [8.706037, 1.38877, 8.565274], [2.282711, 2.592695, 8.542444], [10.409061, 3.679453, 8.560235], [8.912887, -0.665679, 6.542192], [8.332131, 3.471554, 6.577615], [2.024088, 4.633073, 6.294234], [4.3699, 2.778485, 6.545365], [3.793458, 6.97085, 6.596856], [4.675648, 0.628186, 16.330006], [11.588064, 7.37792, 17.239678], [8.856094, 1.550102, 16.950253], [8.779839, 4.460969, 17.180799], [8.837782, 7.2736, 17.163647], [7.347393, 2.965987, 19.179238], [10.152123, 0.200596, 19.209191], [7.306535, 8.875303, 19.016678], [10.189575, 5.932302, 19.257295], [7.281538, 0.168835, 19.177285], [6.431501, 3.31387, 0.034872], [6.390876, 6.238492, -0.007257], [3.5027, 0.415337, 0.004764], [11.663898, 7.378175, 21.235467], [6.427895, 0.423255, 0.065954], [7.860444, 4.745017, 2.079777], [7.85155, 7.656546, 2.023591], [4.984883, 1.8827, 2.092598], [7.92024, -1.067478, 2.079823], [4.950285, 7.689127, 2.105452], [9.261966, 6.210424, 4.061089], [6.43621, 0.317714, 4.048245], [6.41618, 3.259173, 4.348082], [6.406114, 6.257049, 4.095953], [3.604166, 0.427514, 4.108752], [6.722877, 1.112701, 14.909376], [6.076973, 5.184735, 14.62743], [2.4819, 0.419931, 14.739322], [7.774044, 7.411757, 14.614308], [10.177672, 5.743445, 14.935617], [5.744517, 7.192226, 12.618346], [8.132864, 5.438072, 12.667063], [4.619868, 0.824907, 12.696489], [6.937337, -0.941687, 12.704142], [6.32089, 3.102811, 12.685885], [4.911205, -1.221663, 10.642538], [10.126771, 5.74195, 10.615135], [6.636775, 1.088167, 10.612541], [6.053952, 5.156746, 10.620881], [2.573499, 0.522533, 10.621], [6.903262, -0.931485, 8.543336], [6.3456, 3.14227, 8.617148], [5.807645, 7.192855, 8.576361], [8.093799, 5.496696, 8.554472], [4.606916, 0.776471, 8.555887], [6.009798, 5.137874, 6.552886], [2.522231, 0.561376, 6.581346], [4.930212, -1.175622, 6.2942], [10.178393, 5.683473, 6.549523], [6.697392, 1.171817, 6.580368]]}}], "run_times": ["r²SCAN equation of state in the DFT code (1 atoms): 14 s on 16 vCPUs (Intel Xeon).", "vibrations with the learned potential PET-OMat (108 atoms): 63 s on 16 vCPUs (Intel Xeon).", "search for sites, and vibrations, with the learned potential PET-OMat, 4 runs (88 to 108 atoms): 116 to 313 s each on 16 vCPUs (AMD EPYC).", "r²SCAN relaxation, 14 runs (88 to 108 atoms): 94 to 708 s each on 16 vCPUs (AMD EPYC, Intel Xeon).", "search for the boundary's structure with the learned potential PET-OMat, 3 runs (88 to 100 atoms): 48 to 56 s each on 16 vCPUs (Intel Xeon)."]}